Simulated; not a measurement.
{"material": "B in Rh at 700 K", "family": "solutes at the grain boundaries of liners, plugs and other chip metals", "design": {"metal": "Rh", "solute": "B", "kelvin": 700}, "subject": "A solute's segregation to high-angle grain boundaries of a metal", "method": "The DFT code: r²SCAN with PAW at 420 eV and Gaussian smearing of 0.2 eV, extrapolated to none, with spin where the host is Co, and a starting spin on solutes that may keep one. One solute lies in a crystal of 96 to 128 atoms, or at one of three high-angle boundaries in a periodic bicrystal of 80 to 112. The learned potential PET-OMat (or PET-MAD, for Ti, and for O and F in Co, Mo and W) picks up to four sites at each, and DFT relaxes them. The boundaries' widths, the harmonic vibrations and the thermal expansion come from such a potential. White and Coghlan's isotherm combines the sites. Each energy is corrected, from DFT's stress, for the strain that the cell would release if the grain could swell or the boundary widen. The boundary's stiffness is the potential's.", "check_against_measurements": {"summary": "No usable free energy of one solute was found measured in any of these metals, so the checks are on others. On fourteen pairs in Cu, Ni, Al, Pt and Nb, the change between two solutes was 0.28 eV off, against 0.46 for predicting no change, and on ten in Fe it was 0.55 against 0.35, mostly since P and S were 1.1 and 0.7 eV too strong, with nearly every large change in the right direction. The measured values were about 0.6 of ours, so the error grows with the strength. Four pairs in hcp metals were checked, which is too few for a verdict. Ca and Y in Mg (−0.37 and −0.25 eV) were near the −0.32 and −0.27 that we derived from single boundaries' profiles (Mouhib 2024, whose own value from the peak is about −0.16, and Robson 2016). Co and Cr in Zr were too strong by 1.2 and 0.5 eV, against tracer diffusion's −0.07 and 0 (Corvalán Moya 2007), and the cause is unchecked. In an as-grown Ru film, which needn't be at equilibrium, one impurity that segregates in our calculation wasn't enriched at the boundaries (Wang and co-workers). Nothing checks the deepest site or the added volume, and the clean boundaries' energies, which the reports print, failed a check against hot metals, by threefold in W and Mo.", "properties": {"free energy of segregation to the boundaries": {"bar": "unchecked", "least_change_taken_as_resolved": "0.7 eV"}}, "failed": {"a clean boundary's energy": "an error in a change of 0.60 in the logarithm, against a bar of 0.30 and 0.50 for predicting no change"}}, "limits": "Three ordered boundaries stand for a polycrystal's. The sites fill independently, so solutes neither attract nor repel one another, beyond their own images 5 to 10 Å away. Whether the solute would dissolve or precipitate isn't tested. A site is set aside if the boundary rebuilds around it and stays so without the solute. In the small cell one grain can slide about 1 Å towards a solute. Such sites are kept, and their number is rough. A solute with no preference comes out near −0.05 eV, since the sites that are counted can make several monolayers. The boundaries in Ti, hcp Co and Au include twins or other boundaries of low energy, since some that are more general rebuild in the potential. r²SCAN in the DFT code gives hcp Co a fault of −75 mJ/m², against a measured 27 (Korner 1983), and magnetises Pd, which is held nonmagnetic here. The causes are unchecked. A solute with spin starts from one state in each cell, and no lower one is sought. In test cells of non-magnetic metals, of which only Cu's had a grain boundary, other starts lowered none by more than 0.13 eV, except Co in Au (0.7 eV). At the twist boundaries of Ti and hcp Co, the k-mesh lacks some of the cell's symmetry along its long axis, which the DFT code may warn of. The effect wasn't measured.", "values": [{"property": "volume that one dissolved atom adds", "value": 8.782, "unit": "Å³"}, {"property": "free energy of segregation to the boundaries", "value": -1.075, "unit": "eV"}, {"property": "segregation energy at the deepest site that was calculated", "value": -1.169, "unit": "eV"}], "free_energy_of_segregation_eV_by_kelvin": {"400": -1.073, "500": -1.072, "600": -1.073, "700": -1.075, "800": -1.078, "900": -1.082}, "report": "Rh is fcc here, with a = 3.800 Å and a bulk modulus of 282 GPa.\nIn the grain, B (interstitial, 6 neighbours at 2.03 Å and the next at 3.33) changes the volume by +8.78 Å³, or +64% of one Rh atom's. The learned potential PET-OMat relaxed that cell, and r²SCAN's forces on it were too small to ask for a further step.\nThe energy to move one B from the grain to each site, without vibrations, so that a negative one attracts it. The learned potential PET-OMat picked and first relaxed these sites, and r²SCAN in the DFT code relaxed them further wherever its forces asked for that. A site's number names a place in that clean boundary, and is the same for every solute in this metal. Its count can take in other sites that are nearly alike.\n  Σ5(210) tilt, clean 1.48 J/m² at 0 K:\n    -1.17 eV, counted as 6.2 sites/nm² (interstitial, 6 neighbours at 2.05–2.19 Å and the next at 3.36)\n    -1.04 eV, counted as 6.2 sites/nm² (interstitial, 7 neighbours at 2.12–2.36 Å and the next at 2.79)\n  Σ9(221) tilt, clean 1.19 J/m² at 0 K:\n    -1.04 eV, counted as 9.2 sites/nm² (interstitial, with like sites only 2.69 Å apart, 8 neighbours at 2.08–2.57 Å and the next at 3.39)\n    -0.72 eV, counted as 9.2 sites/nm² (interstitial, with like sites only 2.69 Å apart, 5 neighbours at 1.99–2.14 Å and the next at 2.84)\n  Σ5(100) twist, clean 1.22 J/m² at 0 K:\n    -0.92 eV, counted as 11.1 sites/nm² (interstitial, with like sites only 2.74 Å apart, 6 neighbours at 2.07–2.27 Å and the next at 2.60)\nTo the three boundaries together, at 700 K and a quarter of a monolayer, the free energy of segregation is -1.08 eV. It would be -1.01 without the vibrations and thermal expansion, which are the learned potential's, on the structures that it relaxed.", "cells": [{"cell": "clean grain", "k_mesh": [6, 6, 6], "energy_eV": -692849.3279165209, "stress_GPa": [[-0.2297, 0.0, -0.0], [0.0, -0.2297, 0.0], [-0.0, 0.0, -0.2297]], "total_site_moment_bohr_magnetons": 0.0, "start_made_by": "the ideal lattice", "start_angstrom": {"symbols": ["Rh", "Rh", "Rh", "Rh", "Rh", "Rh", "Rh", "Rh", "Rh", "Rh", "Rh", "Rh", "Rh", "Rh", "Rh", "Rh", "Rh", "Rh", "Rh", "Rh", "Rh", "Rh", "Rh", "Rh", "Rh", "Rh", "Rh", "Rh", "Rh", "Rh", "Rh", "Rh", "Rh", "Rh", "Rh", "Rh", "Rh", "Rh", "Rh", "Rh", "Rh", "Rh", "Rh", "Rh", "Rh", "Rh", "Rh", "Rh", "Rh", "Rh", "Rh", "Rh", "Rh", "Rh", "Rh", "Rh", "Rh", "Rh", "Rh", "Rh", "Rh", "Rh", "Rh", "Rh", "Rh", "Rh", "Rh", "Rh", "Rh", "Rh", "Rh", "Rh", "Rh", "Rh", "Rh", "Rh", "Rh", "Rh", "Rh", "Rh", "Rh", "Rh", "Rh", "Rh", "Rh", "Rh", "Rh", "Rh", "Rh", "Rh", "Rh", "Rh", "Rh", "Rh", "Rh", "Rh", "Rh", "Rh", "Rh", "Rh", "Rh", "Rh", "Rh", "Rh", "Rh", "Rh", "Rh", "Rh"], "cell": [[11.3991, 0.0, 0.0], [0.0, 11.3991, 0.0], [0.0, 0.0, 11.3991]], "positions": [[0.0, 0.0, 0.0], [0.0, 1.89985, 1.89985], [1.89985, 0.0, 1.89985], [1.89985, 1.89985, 0.0], [0.0, 0.0, 3.7997], [0.0, 1.89985, 5.69955], [1.89985, 0.0, 5.69955], [1.89985, 1.89985, 3.7997], [0.0, 0.0, 7.5994], [0.0, 1.89985, 9.49925], [1.89985, 0.0, 9.49925], [1.89985, 1.89985, 7.5994], [0.0, 3.7997, 0.0], [0.0, 5.69955, 1.89985], [1.89985, 3.7997, 1.89985], [1.89985, 5.69955, 0.0], [0.0, 3.7997, 3.7997], [0.0, 5.69955, 5.69955], [1.89985, 3.7997, 5.69955], [1.89985, 5.69955, 3.7997], [0.0, 3.7997, 7.5994], [0.0, 5.69955, 9.49925], [1.89985, 3.7997, 9.49925], [1.89985, 5.69955, 7.5994], [0.0, 7.5994, 0.0], [0.0, 9.49925, 1.89985], [1.89985, 7.5994, 1.89985], [1.89985, 9.49925, 0.0], [0.0, 7.5994, 3.7997], [0.0, 9.49925, 5.69955], [1.89985, 7.5994, 5.69955], [1.89985, 9.49925, 3.7997], [0.0, 7.5994, 7.5994], [0.0, 9.49925, 9.49925], [1.89985, 7.5994, 9.49925], [1.89985, 9.49925, 7.5994], [3.7997, 0.0, 0.0], [3.7997, 1.89985, 1.89985], [5.69955, 0.0, 1.89985], [5.69955, 1.89985, 0.0], [3.7997, 0.0, 3.7997], [3.7997, 1.89985, 5.69955], [5.69955, 0.0, 5.69955], [5.69955, 1.89985, 3.7997], [3.7997, 0.0, 7.5994], [3.7997, 1.89985, 9.49925], [5.69955, 0.0, 9.49925], [5.69955, 1.89985, 7.5994], [3.7997, 3.7997, 0.0], [3.7997, 5.69955, 1.89985], [5.69955, 3.7997, 1.89985], [5.69955, 5.69955, 0.0], [3.7997, 3.7997, 3.7997], [3.7997, 5.69955, 5.69955], [5.69955, 3.7997, 5.69955], [5.69955, 5.69955, 3.7997], [3.7997, 3.7997, 7.5994], [3.7997, 5.69955, 9.49925], [5.69955, 3.7997, 9.49925], [5.69955, 5.69955, 7.5994], [3.7997, 7.5994, 0.0], [3.7997, 9.49925, 1.89985], [5.69955, 7.5994, 1.89985], [5.69955, 9.49925, 0.0], [3.7997, 7.5994, 3.7997], [3.7997, 9.49925, 5.69955], [5.69955, 7.5994, 5.69955], [5.69955, 9.49925, 3.7997], [3.7997, 7.5994, 7.5994], [3.7997, 9.49925, 9.49925], [5.69955, 7.5994, 9.49925], [5.69955, 9.49925, 7.5994], [7.5994, 0.0, 0.0], [7.5994, 1.89985, 1.89985], [9.49925, 0.0, 1.89985], [9.49925, 1.89985, 0.0], [7.5994, 0.0, 3.7997], [7.5994, 1.89985, 5.69955], [9.49925, 0.0, 5.69955], [9.49925, 1.89985, 3.7997], [7.5994, 0.0, 7.5994], [7.5994, 1.89985, 9.49925], [9.49925, 0.0, 9.49925], [9.49925, 1.89985, 7.5994], [7.5994, 3.7997, 0.0], [7.5994, 5.69955, 1.89985], [9.49925, 3.7997, 1.89985], [9.49925, 5.69955, 0.0], [7.5994, 3.7997, 3.7997], [7.5994, 5.69955, 5.69955], [9.49925, 3.7997, 5.69955], [9.49925, 5.69955, 3.7997], [7.5994, 3.7997, 7.5994], [7.5994, 5.69955, 9.49925], [9.49925, 3.7997, 9.49925], [9.49925, 5.69955, 7.5994], [7.5994, 7.5994, 0.0], [7.5994, 9.49925, 1.89985], [9.49925, 7.5994, 1.89985], [9.49925, 9.49925, 0.0], [7.5994, 7.5994, 3.7997], [7.5994, 9.49925, 5.69955], [9.49925, 7.5994, 5.69955], [9.49925, 9.49925, 3.7997], [7.5994, 7.5994, 7.5994], [7.5994, 9.49925, 9.49925], [9.49925, 7.5994, 9.49925], [9.49925, 9.49925, 7.5994]]}, "relaxed_by_dft_angstrom": {"symbols": ["Rh", "Rh", "Rh", "Rh", "Rh", "Rh", "Rh", "Rh", "Rh", "Rh", "Rh", "Rh", "Rh", "Rh", "Rh", "Rh", "Rh", "Rh", "Rh", "Rh", "Rh", "Rh", "Rh", "Rh", "Rh", "Rh", "Rh", "Rh", "Rh", "Rh", "Rh", "Rh", "Rh", "Rh", "Rh", "Rh", "Rh", "Rh", "Rh", "Rh", "Rh", "Rh", "Rh", "Rh", "Rh", "Rh", "Rh", "Rh", "Rh", "Rh", "Rh", "Rh", "Rh", "Rh", "Rh", "Rh", "Rh", "Rh", "Rh", "Rh", "Rh", "Rh", "Rh", "Rh", "Rh", "Rh", "Rh", "Rh", "Rh", "Rh", "Rh", "Rh", "Rh", "Rh", "Rh", "Rh", "Rh", "Rh", "Rh", "Rh", "Rh", "Rh", "Rh", "Rh", "Rh", "Rh", "Rh", "Rh", "Rh", "Rh", "Rh", "Rh", "Rh", "Rh", "Rh", "Rh", "Rh", "Rh", "Rh", "Rh", "Rh", "Rh", "Rh", "Rh", "Rh", "Rh", "Rh", "Rh"], "cell": [[11.3991, 0.0, 0.0], [0.0, 11.3991, 0.0], [0.0, 0.0, 11.3991]], "positions": [[-0.0, -0.0, -0.0], [-0.0, 1.89985, 1.89985], [1.89985, -0.0, 1.89985], [1.89985, 1.89985, -0.0], [-0.0, -0.0, 3.7997], [-0.0, 1.89985, 5.69955], [1.89985, -0.0, 5.69955], [1.89985, 1.89985, 3.7997], [-0.0, -0.0, 7.5994], [-0.0, 1.89985, 9.49925], [1.89985, -0.0, 9.49925], [1.89985, 1.89985, 7.5994], [-0.0, 3.7997, -0.0], [-0.0, 5.69955, 1.89985], [1.89985, 3.7997, 1.89985], [1.89985, 5.69955, -0.0], [-0.0, 3.7997, 3.7997], [-0.0, 5.69955, 5.69955], [1.89985, 3.7997, 5.69955], [1.89985, 5.69955, 3.7997], [-0.0, 3.7997, 7.5994], [-0.0, 5.69955, 9.49925], [1.89985, 3.7997, 9.49925], [1.89985, 5.69955, 7.5994], [-0.0, 7.5994, -0.0], [-0.0, 9.49925, 1.89985], [1.89985, 7.5994, 1.89985], [1.89985, 9.49925, -0.0], [-0.0, 7.5994, 3.7997], [-0.0, 9.49925, 5.69955], [1.89985, 7.5994, 5.69955], [1.89985, 9.49925, 3.7997], [-0.0, 7.5994, 7.5994], [-0.0, 9.49925, 9.49925], [1.89985, 7.5994, 9.49925], [1.89985, 9.49925, 7.5994], [3.7997, -0.0, -0.0], [3.7997, 1.89985, 1.89985], [5.69955, -0.0, 1.89985], [5.69955, 1.89985, -0.0], [3.7997, -0.0, 3.7997], [3.7997, 1.89985, 5.69955], [5.69955, -0.0, 5.69955], [5.69955, 1.89985, 3.7997], [3.7997, -0.0, 7.5994], [3.7997, 1.89985, 9.49925], [5.69955, -0.0, 9.49925], [5.69955, 1.89985, 7.5994], [3.7997, 3.7997, -0.0], [3.7997, 5.69955, 1.89985], [5.69955, 3.7997, 1.89985], [5.69955, 5.69955, -0.0], [3.7997, 3.7997, 3.7997], [3.7997, 5.69955, 5.69955], [5.69955, 3.7997, 5.69955], [5.69955, 5.69955, 3.7997], [3.7997, 3.7997, 7.5994], [3.7997, 5.69955, 9.49925], [5.69955, 3.7997, 9.49925], [5.69955, 5.69955, 7.5994], [3.7997, 7.5994, -0.0], [3.7997, 9.49925, 1.89985], [5.69955, 7.5994, 1.89985], [5.69955, 9.49925, -0.0], [3.7997, 7.5994, 3.7997], [3.7997, 9.49925, 5.69955], [5.69955, 7.5994, 5.69955], [5.69955, 9.49925, 3.7997], [3.7997, 7.5994, 7.5994], [3.7997, 9.49925, 9.49925], [5.69955, 7.5994, 9.49925], [5.69955, 9.49925, 7.5994], [7.5994, -0.0, -0.0], [7.5994, 1.89985, 1.89985], [9.49925, -0.0, 1.89985], [9.49925, 1.89985, -0.0], [7.5994, -0.0, 3.7997], [7.5994, 1.89985, 5.69955], [9.49925, -0.0, 5.69955], [9.49925, 1.89985, 3.7997], [7.5994, -0.0, 7.5994], [7.5994, 1.89985, 9.49925], [9.49925, -0.0, 9.49925], [9.49925, 1.89985, 7.5994], [7.5994, 3.7997, -0.0], [7.5994, 5.69955, 1.89985], [9.49925, 3.7997, 1.89985], [9.49925, 5.69955, -0.0], [7.5994, 3.7997, 3.7997], [7.5994, 5.69955, 5.69955], [9.49925, 3.7997, 5.69955], [9.49925, 5.69955, 3.7997], [7.5994, 3.7997, 7.5994], [7.5994, 5.69955, 9.49925], [9.49925, 3.7997, 9.49925], [9.49925, 5.69955, 7.5994], [7.5994, 7.5994, -0.0], [7.5994, 9.49925, 1.89985], [9.49925, 7.5994, 1.89985], [9.49925, 9.49925, -0.0], [7.5994, 7.5994, 3.7997], [7.5994, 9.49925, 5.69955], [9.49925, 7.5994, 5.69955], [9.49925, 9.49925, 3.7997], [7.5994, 7.5994, 7.5994], [7.5994, 9.49925, 9.49925], [9.49925, 7.5994, 9.49925], [9.49925, 9.49925, 7.5994]]}}, {"cell": "grain with one B", "site": "interstitial, 6 neighbours at 2.03 Å and the next at 3.33", "energy_from_the_grain_eV": 0.0, "k_mesh": [6, 6, 6], "energy_eV": -693006.102566769, "stress_GPa": [[-1.9023, -0.0, -0.0], [-0.0, -1.9023, -0.0], [-0.0, -0.0, -1.9023]], "total_site_moment_bohr_magnetons": 0.0, "start_made_by": "relaxation in the learned potential PET-OMat", "start_angstrom": {"symbols": ["Rh", "Rh", "Rh", "Rh", "Rh", "Rh", "Rh", "Rh", "Rh", "Rh", "Rh", "Rh", "Rh", "Rh", "Rh", "Rh", "Rh", "Rh", "Rh", "Rh", "Rh", "Rh", "Rh", "Rh", "Rh", "Rh", "Rh", "Rh", "Rh", "Rh", "Rh", "Rh", "Rh", "Rh", "Rh", "Rh", "Rh", "Rh", "Rh", "Rh", "Rh", "Rh", "Rh", "Rh", "Rh", "Rh", "Rh", "Rh", "Rh", "Rh", "Rh", "Rh", "Rh", "Rh", "Rh", "Rh", "Rh", "Rh", "Rh", "Rh", "Rh", "Rh", "Rh", "Rh", "Rh", "Rh", "Rh", "Rh", "Rh", "Rh", "Rh", "Rh", "Rh", "Rh", "Rh", "Rh", "Rh", "Rh", "Rh", "Rh", "Rh", "Rh", "Rh", "Rh", "Rh", "Rh", "Rh", "Rh", "Rh", "Rh", "Rh", "Rh", "Rh", "Rh", "Rh", "Rh", "Rh", "Rh", "Rh", "Rh", "Rh", "Rh", "Rh", "Rh", "Rh", "Rh", "Rh", "Rh", "B"], "cell": [[11.3991, 0.0, 0.0], [0.0, 11.3991, 0.0], [0.0, 0.0, 11.3991]], "positions": [[-0.126425, 0.002831, 0.005463], [-0.018711, 1.922751, 1.925383], [1.901209, 0.002831, 2.033097], [1.901209, 2.030465, 0.005463], [-0.015884, 0.002831, 3.816666], [-0.002821, 1.906862, 5.705013], [1.901209, 0.002831, 5.705013], [1.901209, 1.919924, 3.816666], [-0.015884, 0.002831, 7.59336], [-0.018711, 1.922751, 9.484643], [1.901209, 0.002831, 9.376929], [1.901209, 1.919924, 7.59336], [-0.015884, 3.814034, 0.005463], [-0.002821, 5.702381, 1.909493], [1.901209, 3.814034, 1.922556], [1.901209, 5.702381, 0.005463], [-0.001019, 3.808783, 3.811415], [0.000593, 5.702381, 5.705013], [1.901209, 3.804208, 5.705013], [1.901209, 5.702381, 3.80684], [-0.001019, 3.808783, 7.598611], [-0.002821, 5.702381, 9.500533], [1.901209, 3.814034, 9.48747], [1.901209, 5.702381, 7.603186], [-0.015884, 7.590728, 0.005463], [-0.018711, 9.482011, 1.925383], [1.901209, 7.590728, 1.922556], [1.901209, 9.374297, 0.005463], [-0.001019, 7.595979, 3.811415], [-0.002821, 9.497901, 5.705013], [1.901209, 7.600554, 5.705013], [1.901209, 9.484838, 3.816666], [-0.001019, 7.595979, 7.598611], [-0.018711, 9.482011, 9.484643], [1.901209, 7.590728, 9.48747], [1.901209, 9.484838, 7.59336], [3.928843, 0.002831, 0.005463], [3.821129, 1.922751, 1.925383], [5.712412, 0.002831, 1.922556], [5.712412, 1.919924, 0.005463], [3.818302, 0.002831, 3.816666], [3.805239, 1.906862, 5.705013], [5.702586, 0.002831, 5.705013], [5.707161, 1.905059, 3.811415], [3.818302, 0.002831, 7.59336], [3.821129, 1.922751, 9.484643], [5.712412, 0.002831, 9.48747], [5.707161, 1.905059, 7.598611], [3.818302, 3.814034, 0.005463], [3.805239, 5.702381, 1.909493], [5.707161, 3.808783, 1.907691], [5.702586, 5.702381, 0.005463], [3.803437, 3.808783, 3.811415], [3.801824, 5.702381, 5.705013], [5.702814, 3.804436, 5.705013], [5.702814, 5.702381, 3.807068], [3.803437, 3.808783, 7.598611], [3.805239, 5.702381, 9.500533], [5.707161, 3.808783, 9.502335], [5.702814, 5.702381, 7.602958], [3.818302, 7.590728, 0.005463], [3.821129, 9.482011, 1.925383], [5.707161, 7.595979, 1.907691], [5.712412, 9.484838, 0.005463], [3.803437, 7.595979, 3.811415], [3.805239, 9.497901, 5.705013], [5.702814, 7.600326, 5.705013], [5.707161, 9.499703, 3.811415], [3.803437, 7.595979, 7.598611], [3.821129, 9.482011, 9.484643], [5.707161, 7.595979, 9.502335], [5.707161, 9.499703, 7.598611], [7.600759, 0.002831, 0.005463], [7.600759, 1.906862, 1.909493], [9.489106, 0.002831, 1.922556], [9.489106, 1.919924, 0.005463], [7.600759, 0.002831, 3.80684], [7.600759, 1.903447, 5.705013], [9.498932, 0.002831, 5.705013], [9.494357, 1.905059, 3.811415], [7.600759, 0.002831, 7.603186], [7.600759, 1.906862, 9.500533], [9.489106, 0.002831, 9.48747], [9.494357, 1.905059, 7.598611], [7.600759, 3.804208, 0.005463], [7.600759, 5.702381, 1.906079], [9.494357, 3.808783, 1.907691], [9.498932, 5.702381, 0.005463], [7.600759, 3.804436, 3.807068], [7.600759, 5.702381, 5.705013], [9.498704, 3.804436, 5.705013], [9.498704, 5.702381, 3.807068], [7.600759, 3.804436, 7.602958], [7.600759, 5.702381, 9.503948], [9.494357, 3.808783, 9.502335], [9.498704, 5.702381, 7.602958], [7.600759, 7.600554, 0.005463], [7.600759, 9.497901, 1.909493], [9.494357, 7.595979, 1.907691], [9.489106, 9.484838, 0.005463], [7.600759, 7.600326, 3.807068], [7.600759, 9.501316, 5.705013], [9.498704, 7.600326, 5.705013], [9.494357, 9.499703, 3.811415], [7.600759, 7.600326, 7.602958], [7.600759, 9.497901, 9.500533], [9.494357, 7.595979, 9.502335], [9.494357, 9.499703, 7.598611], [1.901209, 0.002831, 0.005463]]}, "relaxed_by_dft_angstrom": {"symbols": ["Rh", "Rh", "Rh", "Rh", "Rh", "Rh", "Rh", "Rh", "Rh", "Rh", "Rh", "Rh", "Rh", "Rh", "Rh", "Rh", "Rh", "Rh", "Rh", "Rh", "Rh", "Rh", "Rh", "Rh", "Rh", "Rh", "Rh", "Rh", "Rh", "Rh", "Rh", "Rh", "Rh", "Rh", "Rh", "Rh", "Rh", "Rh", "Rh", "Rh", "Rh", "Rh", "Rh", "Rh", "Rh", "Rh", "Rh", "Rh", "Rh", "Rh", "Rh", "Rh", "Rh", "Rh", "Rh", "Rh", "Rh", "Rh", "Rh", "Rh", "Rh", "Rh", "Rh", "Rh", "Rh", "Rh", "Rh", "Rh", "Rh", "Rh", "Rh", "Rh", "Rh", "Rh", "Rh", "Rh", "Rh", "Rh", "Rh", "Rh", "Rh", "Rh", "Rh", "Rh", "Rh", "Rh", "Rh", "Rh", "Rh", "Rh", "Rh", "Rh", "Rh", "Rh", "Rh", "Rh", "Rh", "Rh", "Rh", "Rh", "Rh", "Rh", "Rh", "Rh", "Rh", "Rh", "Rh", "Rh", "B"], "cell": [[11.3991, 0.0, 0.0], [0.0, 11.3991, 0.0], [0.0, 0.0, 11.3991]], "positions": [[-0.126425, 0.002831, 0.005463], [-0.018711, 1.922751, 1.925383], [1.901209, 0.002831, 2.033097], [1.901209, 2.030465, 0.005463], [-0.015884, 0.002831, 3.816666], [-0.002821, 1.906861, 5.705013], [1.901209, 0.002831, 5.705013], [1.901209, 1.919924, 3.816666], [-0.015884, 0.002831, 7.59336], [-0.018711, 1.922751, 9.484643], [1.901209, 0.002831, 9.376929], [1.901209, 1.919924, 7.59336], [-0.015884, 3.814034, 0.005463], [-0.002821, 5.702381, 1.909493], [1.901209, 3.814034, 1.922556], [1.901209, 5.702381, 0.005463], [-0.001019, 3.808783, 3.811415], [0.000593, 5.702381, 5.705013], [1.901209, 3.804208, 5.705013], [1.901209, 5.702381, 3.80684], [-0.001019, 3.808783, 7.598611], [-0.002821, 5.702381, 9.500533], [1.901209, 3.814034, 9.48747], [1.901209, 5.702381, 7.603186], [-0.015884, 7.590728, 0.005463], [-0.018711, 9.482011, 1.925383], [1.901209, 7.590728, 1.922556], [1.901209, 9.374297, 0.005463], [-0.001019, 7.595979, 3.811415], [-0.002821, 9.497901, 5.705013], [1.901209, 7.600554, 5.705013], [1.901209, 9.484838, 3.816666], [-0.001019, 7.595979, 7.598611], [-0.018711, 9.482011, 9.484643], [1.901209, 7.590728, 9.48747], [1.901209, 9.484838, 7.59336], [3.928843, 0.002831, 0.005463], [3.821129, 1.922751, 1.925383], [5.712412, 0.002831, 1.922556], [5.712412, 1.919924, 0.005463], [3.818302, 0.002831, 3.816666], [3.805239, 1.906861, 5.705013], [5.702586, 0.002831, 5.705013], [5.707161, 1.905059, 3.811415], [3.818302, 0.002831, 7.59336], [3.821129, 1.922751, 9.484643], [5.712412, 0.002831, 9.48747], [5.707161, 1.905059, 7.598611], [3.818302, 3.814034, 0.005463], [3.805239, 5.702381, 1.909493], [5.707161, 3.808783, 1.907691], [5.702586, 5.702381, 0.005463], [3.803437, 3.808783, 3.811415], [3.801824, 5.702381, 5.705013], [5.702814, 3.804436, 5.705013], [5.702814, 5.702381, 3.807068], [3.803437, 3.808783, 7.598611], [3.805239, 5.702381, 9.500533], [5.707161, 3.808783, 9.502335], [5.702814, 5.702381, 7.602958], [3.818302, 7.590728, 0.005463], [3.821129, 9.482011, 1.925383], [5.707161, 7.595979, 1.907691], [5.712412, 9.484838, 0.005463], [3.803437, 7.595979, 3.811415], [3.805239, 9.497901, 5.705013], [5.702814, 7.600326, 5.705013], [5.707161, 9.499703, 3.811415], [3.803437, 7.595979, 7.598611], [3.821129, 9.482011, 9.484643], [5.707161, 7.595979, 9.502335], [5.707161, 9.499703, 7.598611], [7.600759, 0.002831, 0.005463], [7.600759, 1.906861, 1.909493], [9.489106, 0.002831, 1.922556], [9.489106, 1.919924, 0.005463], [7.600759, 0.002831, 3.80684], [7.600759, 1.903447, 5.705013], [9.498932, 0.002831, 5.705013], [9.494357, 1.905059, 3.811415], [7.600759, 0.002831, 7.603186], [7.600759, 1.906861, 9.500533], [9.489106, 0.002831, 9.48747], [9.494357, 1.905059, 7.598611], [7.600759, 3.804208, 0.005463], [7.600759, 5.702381, 1.906079], [9.494357, 3.808783, 1.907691], [9.498932, 5.702381, 0.005463], [7.600759, 3.804436, 3.807068], [7.600759, 5.702381, 5.705013], [9.498704, 3.804436, 5.705013], [9.498704, 5.702381, 3.807068], [7.600759, 3.804436, 7.602958], [7.600759, 5.702381, 9.503948], [9.494357, 3.808783, 9.502335], [9.498704, 5.702381, 7.602958], [7.600759, 7.600554, 0.005463], [7.600759, 9.497901, 1.909493], [9.494357, 7.595979, 1.907691], [9.489106, 9.484838, 0.005463], [7.600759, 7.600326, 3.807068], [7.600759, 9.501316, 5.705013], [9.498704, 7.600326, 5.705013], [9.494357, 9.499703, 3.811415], [7.600759, 7.600326, 7.602958], [7.600759, 9.497901, 9.500533], [9.494357, 7.595979, 9.502335], [9.494357, 9.499703, 7.598611], [1.901209, 0.002831, 0.005463]]}}, {"cell": "clean Σ5(210) tilt boundary", "k_mesh": [4, 4, 2], "energy_eV": -564531.9694971903, "stress_GPa": [[2.7026, -0.0021, 0.0071], [-0.0021, 3.1722, 0.1587], [0.0071, 0.1587, -0.5658]], "total_site_moment_bohr_magnetons": 0.0, "start_made_by": "relaxation in the learned potential PET-OMat", "start_angstrom": {"symbols": ["Rh", "Rh", "Rh", "Rh", "Rh", "Rh", "Rh", "Rh", "Rh", "Rh", "Rh", "Rh", "Rh", "Rh", "Rh", "Rh", "Rh", "Rh", "Rh", "Rh", "Rh", "Rh", "Rh", "Rh", "Rh", "Rh", "Rh", "Rh", "Rh", "Rh", "Rh", "Rh", "Rh", "Rh", "Rh", "Rh", "Rh", "Rh", "Rh", "Rh", "Rh", "Rh", "Rh", "Rh", "Rh", "Rh", "Rh", "Rh", "Rh", "Rh", "Rh", "Rh", "Rh", "Rh", "Rh", "Rh", "Rh", "Rh", "Rh", "Rh", "Rh", "Rh", "Rh", "Rh", "Rh", "Rh", "Rh", "Rh", "Rh", "Rh", "Rh", "Rh", "Rh", "Rh", "Rh", "Rh", "Rh", "Rh", "Rh", "Rh", "Rh", "Rh", "Rh", "Rh", "Rh", "Rh", "Rh", "Rh"], "cell": [[7.5994, 0.0, 0.0], [0.0, 8.496387, -0.0], [1.89985, 0.849639, 19.427952]], "positions": [[7.596911, 0.836506, 15.005157], [1.896369, 2.531126, 16.192965], [7.596736, 4.255372, 16.850908], [7.596202, 1.684321, 17.705224], [1.896916, 3.423591, 18.623136], [9.496201, 0.852896, 19.439225], [1.896686, 1.680757, 0.827361], [3.796801, 3.420027, 1.745274], [3.796267, 0.848975, 2.59959], [1.897233, 2.573221, 3.257532], [1.896242, 8.516035, 4.44534], [1.897138, 2.530826, 13.818688], [3.796963, 4.25387, 13.189652], [7.596602, 1.695828, 12.287103], [1.897002, 3.428411, 11.379844], [1.896753, 0.853775, 10.612865], [7.596351, 2.552174, 9.725249], [1.896849, 4.250572, 8.837632], [1.896601, 1.675936, 8.070653], [3.7964, 3.408519, 7.163394], [7.59604, 0.850477, 6.260846], [1.896464, 2.573521, 5.631809], [1.897361, 5.0847, 15.005157], [3.796219, 6.77932, 16.192965], [1.897186, 8.503566, 16.850908], [1.896652, 5.932514, 17.705224], [3.796766, 7.671784, 18.623136], [3.796651, 5.10109, 19.439225], [3.796536, 5.928951, 0.827361], [5.696651, 7.668221, 1.745274], [5.696117, 5.097169, 2.59959], [3.797083, 6.821415, 3.257532], [3.796092, 4.267841, 4.44534], [3.796988, 6.77902, 13.818688], [5.696813, 8.502064, 13.189652], [1.897052, 5.944022, 12.287103], [3.796852, 7.676605, 11.379844], [3.796603, 5.101969, 10.612865], [1.896801, 6.800368, 9.725249], [3.796699, 8.498766, 8.837632], [3.796451, 5.92413, 8.070653], [5.69625, 7.656713, 7.163394], [1.89649, 5.098671, 6.260846], [3.796314, 6.821715, 5.631809], [3.797211, 0.836506, 15.005157], [5.696069, 2.531126, 16.192965], [3.797036, 4.255372, 16.850908], [3.796502, 1.684321, 17.705224], [5.696616, 3.423591, 18.623136], [5.696501, 0.852896, 19.439225], [5.696386, 1.680757, 0.827361], [7.596501, 3.420027, 1.745274], [7.595967, 0.848975, 2.59959], [5.696933, 2.573221, 3.257532], [5.695942, 8.516035, 4.44534], [5.696838, 2.530826, 13.818688], [7.596663, 4.25387, 13.189652], [3.796902, 1.695828, 12.287103], [5.696702, 3.428411, 11.379844], [5.696453, 0.853775, 10.612865], [3.796651, 2.552174, 9.725249], [5.696549, 4.250572, 8.837632], [5.696301, 1.675936, 8.070653], [7.5961, 3.408519, 7.163394], [3.79634, 0.850477, 6.260846], [5.696164, 2.573521, 5.631809], [5.697061, 5.0847, 15.005157], [7.595919, 6.77932, 16.192965], [5.696886, 8.503566, 16.850908], [5.696352, 5.932514, 17.705224], [7.596466, 7.671784, 18.623136], [7.596351, 5.10109, 19.439225], [7.596236, 5.928951, 0.827361], [1.896951, 7.668221, 1.745274], [1.896417, 5.097169, 2.59959], [7.596783, 6.821415, 3.257532], [7.595792, 4.267841, 4.44534], [7.596688, 6.77902, 13.818688], [1.897113, 8.502064, 13.189652], [5.696752, 5.944022, 12.287103], [7.596552, 7.676605, 11.379844], [7.596303, 5.101969, 10.612865], [5.696501, 6.800368, 9.725249], [7.596399, 8.498766, 8.837632], [7.596151, 5.92413, 8.070653], [1.89655, 7.656713, 7.163394], [5.69619, 5.098671, 6.260846], [7.596014, 6.821715, 5.631809]]}, "relaxed_by_dft_angstrom": {"symbols": ["Rh", "Rh", "Rh", "Rh", "Rh", "Rh", "Rh", "Rh", "Rh", "Rh", "Rh", "Rh", "Rh", "Rh", "Rh", "Rh", "Rh", "Rh", "Rh", "Rh", "Rh", "Rh", "Rh", "Rh", "Rh", "Rh", "Rh", "Rh", "Rh", "Rh", "Rh", "Rh", "Rh", "Rh", "Rh", "Rh", "Rh", "Rh", "Rh", "Rh", "Rh", "Rh", "Rh", "Rh", "Rh", "Rh", "Rh", "Rh", "Rh", "Rh", "Rh", "Rh", "Rh", "Rh", "Rh", "Rh", "Rh", "Rh", "Rh", "Rh", "Rh", "Rh", "Rh", "Rh", "Rh", "Rh", "Rh", "Rh", "Rh", "Rh", "Rh", "Rh", "Rh", "Rh", "Rh", "Rh", "Rh", "Rh", "Rh", "Rh", "Rh", "Rh", "Rh", "Rh", "Rh", "Rh", "Rh", "Rh"], "cell": [[7.5994, 0.0, 0.0], [0.0, 8.496387, 0.0], [1.89985, 0.849639, 19.427952]], "positions": [[7.595962, 0.841296, 15.005958], [1.896758, 2.525566, 16.189626], [7.596158, 4.248913, 16.848943], [7.596286, 1.689015, 17.716174], [1.896842, 3.413995, 18.619415], [9.496201, 0.852897, 19.439225], [1.896761, 1.690352, 0.831082], [3.796716, 3.415333, 1.734323], [3.796845, 0.855435, 2.601555], [1.896845, 2.578782, 3.260871], [1.89719, 8.511245, 4.444539], [1.896626, 2.529513, 13.820144], [3.796508, 4.249525, 13.188499], [7.596105, 1.703137, 12.272318], [1.896562, 3.425291, 11.381947], [1.896592, 0.853884, 10.609467], [7.596351, 2.552174, 9.725249], [1.89701, 4.250464, 8.84103], [1.89704, 1.679057, 8.068551], [3.796898, 3.40121, 7.178179], [7.596494, 0.854823, 6.261998], [1.896976, 2.574835, 5.630353], [1.896412, 5.08949, 15.005958], [3.796608, 6.773759, 16.189626], [1.896608, 8.497106, 16.848943], [1.896736, 5.937208, 17.716174], [3.796692, 7.662189, 18.619415], [3.796651, 5.10109, 19.439225], [3.796611, 5.938546, 0.831082], [5.696566, 7.663527, 1.734323], [5.696695, 5.103628, 2.601555], [3.796695, 6.826975, 3.260871], [3.79704, 4.263051, 4.444539], [3.796476, 6.777706, 13.820144], [5.696358, 8.497718, 13.188499], [1.896555, 5.951331, 12.272318], [3.796412, 7.673484, 11.381947], [3.796442, 5.102077, 10.609467], [1.896801, 6.800367, 9.725249], [3.79686, 8.498657, 8.84103], [3.79689, 5.92725, 8.068551], [5.696748, 7.649404, 7.178179], [1.896944, 5.103017, 6.261998], [3.796826, 6.823028, 5.630353], [3.796262, 0.841296, 15.005958], [5.696458, 2.525566, 16.189626], [3.796458, 4.248913, 16.848943], [3.796586, 1.689015, 17.716174], [5.696542, 3.413995, 18.619415], [5.696501, 0.852897, 19.439225], [5.696461, 1.690352, 0.831082], [7.596416, 3.415333, 1.734323], [7.596545, 0.855435, 2.601555], [5.696545, 2.578782, 3.260871], [5.69689, 8.511245, 4.444539], [5.696326, 2.529513, 13.820144], [7.596208, 4.249525, 13.188499], [3.796405, 1.703137, 12.272318], [5.696262, 3.425291, 11.381947], [5.696292, 0.853884, 10.609467], [3.796651, 2.552174, 9.725249], [5.69671, 4.250464, 8.84103], [5.69674, 1.679057, 8.068551], [7.596598, 3.40121, 7.178179], [3.796794, 0.854823, 6.261998], [5.696676, 2.574835, 5.630353], [5.696112, 5.08949, 15.005958], [7.596308, 6.773759, 16.189626], [5.696308, 8.497106, 16.848943], [5.696436, 5.937208, 17.716174], [7.596392, 7.662189, 18.619415], [7.596351, 5.10109, 19.439225], [7.596311, 5.938546, 0.831082], [1.896866, 7.663527, 1.734323], [1.896995, 5.103628, 2.601555], [7.596395, 6.826975, 3.260871], [7.59674, 4.263051, 4.444539], [7.596176, 6.777706, 13.820144], [1.896658, 8.497718, 13.188499], [5.696255, 5.951331, 12.272318], [7.596112, 7.673484, 11.381947], [7.596142, 5.102077, 10.609467], [5.696501, 6.800367, 9.725249], [7.59656, 8.498657, 8.84103], [7.59659, 5.92725, 8.068551], [1.897048, 7.649404, 7.178179], [5.696644, 5.103017, 6.261998], [7.596526, 6.823028, 5.630353]]}}, {"cell": "Σ5(210) tilt boundary with one B", "site": "interstitial, 6 neighbours at 2.05–2.19 Å and the next at 3.36", "energy_from_the_grain_eV": -1.169, "k_mesh": [4, 4, 2], "energy_eV": -564689.9231794702, "stress_GPa": [[1.5871, -0.0007, 0.0045], [-0.0007, 2.0844, 0.1322], [0.0045, 0.1322, -2.4337]], "total_site_moment_bohr_magnetons": 0.0, "start_made_by": "relaxation in the learned potential PET-OMat", "start_angstrom": {"symbols": ["Rh", "Rh", "Rh", "Rh", "Rh", "Rh", "Rh", "Rh", "Rh", "Rh", "Rh", "Rh", "Rh", "Rh", "Rh", "Rh", "Rh", "Rh", "Rh", "Rh", "Rh", "Rh", "Rh", "Rh", "Rh", "Rh", "Rh", "Rh", "Rh", "Rh", "Rh", "Rh", "Rh", "Rh", "Rh", "Rh", "Rh", "Rh", "Rh", "Rh", "Rh", "Rh", "Rh", "Rh", "Rh", "Rh", "Rh", "Rh", "Rh", "Rh", "Rh", "Rh", "Rh", "Rh", "Rh", "Rh", "Rh", "Rh", "Rh", "Rh", "Rh", "Rh", "Rh", "Rh", "Rh", "Rh", "Rh", "Rh", "Rh", "Rh", "Rh", "Rh", "Rh", "Rh", "Rh", "Rh", "Rh", "Rh", "Rh", "Rh", "Rh", "Rh", "Rh", "Rh", "Rh", "Rh", "Rh", "Rh", "B"], "cell": [[7.5994, 0.0, 0.0], [0.0, 8.496387, 0.0], [1.89985, 0.849639, 19.427952]], "positions": [[7.595277, 0.806838, 15.0131], [1.885315, 2.511813, 16.197942], [7.59661, 4.242651, 16.918486], [7.597543, 1.68684, 17.740661], [1.897795, 3.416528, 18.64305], [9.497991, 0.859434, 19.46337], [1.897869, 1.694291, 0.850094], [3.798085, 3.421747, 1.757305], [3.797917, 0.864469, 2.621515], [1.897949, 2.582907, 3.272153], [1.896679, 8.517227, 4.452894], [1.883762, 2.5086, 13.822892], [3.795528, 4.203895, 13.100953], [7.595592, 1.694398, 12.260065], [1.89642, 3.423051, 11.371749], [1.89633, 0.855014, 10.598183], [7.595254, 2.551629, 9.718078], [1.895793, 4.251642, 8.833343], [1.896684, 1.681286, 8.063306], [3.796388, 3.403126, 7.175578], [7.595741, 0.859549, 6.261795], [1.895729, 2.578823, 5.634664], [1.751346, 5.072306, 15.013277], [3.797826, 6.824404, 16.216028], [1.891978, 8.49746, 16.881937], [1.886505, 5.952405, 17.76936], [3.797546, 7.662114, 18.658061], [3.797563, 5.118215, 19.487397], [3.797784, 5.945312, 0.85975], [5.697669, 7.673855, 1.753514], [5.697805, 5.111775, 2.628804], [3.800388, 6.837774, 3.273822], [3.796838, 4.265188, 4.457196], [3.795809, 6.816257, 13.803096], [5.701709, 8.49196, 13.170315], [1.885065, 5.961625, 12.229599], [3.795746, 7.668182, 11.355123], [3.795541, 5.113797, 10.575502], [1.895693, 6.804615, 9.708404], [3.795921, 8.505114, 8.827157], [3.795855, 5.930079, 8.053318], [5.697687, 7.653562, 7.17419], [1.895975, 5.107073, 6.260794], [3.796153, 6.828211, 5.634011], [3.796291, 0.811094, 15.010837], [5.709533, 2.512005, 16.197965], [3.796852, 4.209102, 16.945135], [3.797792, 1.68314, 17.730612], [5.697584, 3.416542, 18.642908], [5.697036, 0.859383, 19.463562], [5.69743, 1.694681, 0.849114], [7.59756, 3.421881, 1.757268], [7.597873, 0.864555, 2.621243], [5.697759, 2.58318, 3.271997], [5.696515, 8.517266, 4.450922], [5.707733, 2.509197, 13.822979], [7.595486, 4.234594, 13.128976], [3.796186, 1.688918, 12.270799], [5.694698, 3.422986, 11.371824], [5.694842, 0.85501, 10.597833], [3.795534, 2.55173, 9.717086], [5.696239, 4.251612, 8.833516], [5.695124, 1.681301, 8.062888], [7.596123, 3.40294, 7.176379], [3.79621, 0.859965, 6.260797], [5.696141, 2.57886, 5.634544], [5.84007, 5.071526, 15.013603], [7.597183, 6.786191, 16.211791], [5.70293, 8.497508, 16.88213], [5.708818, 5.952712, 17.769585], [7.597449, 7.665778, 18.645631], [7.597558, 5.104595, 19.476954], [7.597274, 5.945679, 0.860121], [1.89822, 7.675619, 1.762029], [1.898204, 5.113674, 2.637501], [7.59498, 6.838464, 3.273858], [7.59607, 4.265045, 4.456742], [7.595664, 6.782569, 13.806346], [1.889915, 8.491759, 13.170835], [5.707012, 5.961812, 12.230002], [7.595273, 7.672557, 11.367271], [7.595263, 5.09969, 10.58376], [5.695595, 6.804467, 9.708326], [7.595748, 8.504341, 8.833384], [7.595694, 5.92934, 8.058771], [1.895162, 7.653699, 7.173648], [5.696249, 5.107017, 6.261148], [7.595411, 6.826299, 5.63348], [3.797046, 5.003519, 15.020497]]}, "relaxed_by_dft_angstrom": {"symbols": ["Rh", "Rh", "Rh", "Rh", "Rh", "Rh", "Rh", "Rh", "Rh", "Rh", "Rh", "Rh", "Rh", "Rh", "Rh", "Rh", "Rh", "Rh", "Rh", "Rh", "Rh", "Rh", "Rh", "Rh", "Rh", "Rh", "Rh", "Rh", "Rh", "Rh", "Rh", "Rh", "Rh", "Rh", "Rh", "Rh", "Rh", "Rh", "Rh", "Rh", "Rh", "Rh", "Rh", "Rh", "Rh", "Rh", "Rh", "Rh", "Rh", "Rh", "Rh", "Rh", "Rh", "Rh", "Rh", "Rh", "Rh", "Rh", "Rh", "Rh", "Rh", "Rh", "Rh", "Rh", "Rh", "Rh", "Rh", "Rh", "Rh", "Rh", "Rh", "Rh", "Rh", "Rh", "Rh", "Rh", "Rh", "Rh", "Rh", "Rh", "Rh", "Rh", "Rh", "Rh", "Rh", "Rh", "Rh", "Rh", "B"], "cell": [[7.5994, 0.0, 0.0], [0.0, 8.496387, 0.0], [1.89985, 0.849639, 19.427952]], "positions": [[7.59625, 0.801463, 15.01165], [1.881757, 2.508935, 16.19737], [7.596777, 4.240915, 16.916121], [7.59702, 1.68473, 17.741569], [1.898514, 3.418281, 18.640942], [9.498318, 0.859014, 19.466284], [1.897297, 1.694535, 0.850335], [3.797395, 3.422227, 1.757376], [3.797083, 0.865008, 2.623825], [1.897717, 2.585072, 3.272385], [1.897269, 8.516895, 4.452939], [1.878624, 2.505536, 13.823929], [3.796173, 4.208083, 13.101467], [7.595656, 1.691226, 12.259415], [1.898034, 3.42312, 11.372203], [1.897364, 0.854072, 10.595837], [7.595814, 2.550591, 9.717311], [1.895866, 4.250962, 8.831199], [1.897339, 1.681125, 8.063011], [3.796239, 3.404838, 7.174168], [7.596466, 0.860065, 6.259539], [1.896024, 2.578603, 5.634689], [1.749127, 5.063463, 15.014523], [3.797582, 6.834481, 16.217325], [1.891016, 8.496334, 16.882683], [1.887988, 5.950654, 17.764573], [3.797135, 7.664505, 18.661272], [3.797087, 5.117342, 19.485034], [3.796822, 5.944982, 0.85994], [5.696982, 7.67504, 1.752662], [5.696991, 5.111672, 2.62711], [3.801487, 6.839315, 3.275339], [3.798047, 4.264171, 4.456165], [3.795683, 6.829007, 13.805101], [5.703096, 8.490547, 13.167996], [1.888342, 5.958318, 12.237782], [3.796298, 7.66881, 11.351319], [3.796007, 5.110977, 10.578827], [1.896798, 6.803505, 9.70848], [3.79632, 8.504404, 8.824034], [3.796037, 5.930863, 8.052231], [5.697596, 7.655155, 7.171752], [1.895295, 5.106257, 6.256759], [3.796174, 6.826714, 5.63404], [3.796409, 0.83083, 15.008892], [5.713287, 2.509115, 16.197395], [3.796985, 4.212274, 16.946538], [3.797291, 1.68349, 17.729276], [5.695877, 3.418066, 18.640987], [5.69563, 0.858713, 19.46607], [5.69707, 1.693316, 0.84956], [7.596879, 3.422052, 1.757588], [7.597401, 0.865045, 2.624658], [5.697077, 2.583796, 3.272631], [5.696542, 8.518321, 4.451541], [5.713157, 2.505648, 13.823966], [7.596055, 4.232998, 13.133878], [3.796037, 1.688915, 12.27373], [5.693917, 3.423065, 11.372403], [5.694637, 0.854104, 10.595625], [3.796235, 2.552132, 9.716785], [5.696671, 4.250909, 8.831473], [5.695349, 1.68131, 8.062358], [7.596178, 3.404337, 7.173827], [3.795946, 0.860413, 6.257387], [5.696556, 2.578187, 5.635121], [5.843853, 5.063578, 15.014791], [7.596727, 6.785371, 16.21413], [5.703181, 8.496523, 16.882808], [5.706401, 5.950464, 17.764846], [7.597139, 7.669677, 18.646003], [7.597174, 5.104208, 19.476215], [7.597418, 5.945592, 0.860919], [1.897629, 7.676683, 1.764991], [1.89771, 5.114719, 2.641695], [7.593148, 6.839278, 3.275472], [7.595616, 4.264592, 4.455291], [7.595662, 6.782013, 13.806554], [1.889138, 8.490624, 13.167519], [5.703619, 5.958385, 12.237784], [7.595541, 7.674311, 11.366315], [7.595637, 5.098485, 10.587114], [5.695418, 6.803531, 9.70798], [7.596037, 8.502429, 8.832379], [7.596198, 5.928864, 8.060638], [1.89506, 7.655243, 7.171746], [5.697329, 5.10572, 6.25769], [7.595821, 6.826425, 5.634828], [3.796434, 5.005281, 15.020518]]}}, {"cell": "Σ5(210) tilt boundary with one B", "site": "interstitial, 7 neighbours at 2.12–2.36 Å and the next at 2.79", "energy_from_the_grain_eV": -1.045, "k_mesh": [4, 4, 2], "energy_eV": -564689.8239621337, "stress_GPa": [[2.1534, -0.0002, 0.0088], [-0.0002, 2.6902, 0.0774], [0.0088, 0.0774, -1.5865]], "total_site_moment_bohr_magnetons": 0.0, "start_made_by": "relaxation in the learned potential PET-OMat", "start_angstrom": {"symbols": ["Rh", "Rh", "Rh", "Rh", "Rh", "Rh", "Rh", "Rh", "Rh", "Rh", "Rh", "Rh", "Rh", "Rh", "Rh", "Rh", "Rh", "Rh", "Rh", "Rh", "Rh", "Rh", "Rh", "Rh", "Rh", "Rh", "Rh", "Rh", "Rh", "Rh", "Rh", "Rh", "Rh", "Rh", "Rh", "Rh", "Rh", "Rh", "Rh", "Rh", "Rh", "Rh", "Rh", "Rh", "Rh", "Rh", "Rh", "Rh", "Rh", "Rh", "Rh", "Rh", "Rh", "Rh", "Rh", "Rh", "Rh", "Rh", "Rh", "Rh", "Rh", "Rh", "Rh", "Rh", "Rh", "Rh", "Rh", "Rh", "Rh", "Rh", "Rh", "Rh", "Rh", "Rh", "Rh", "Rh", "Rh", "Rh", "Rh", "Rh", "Rh", "Rh", "Rh", "Rh", "Rh", "Rh", "Rh", "Rh", "B"], "cell": [[7.5994, 0.0, 0.0], [0.0, 8.496387, 0.0], [1.89985, 0.849639, 19.427952]], "positions": [[7.595689, 0.938836, 15.016145], [1.917459, 2.527657, 16.219471], [7.597306, 4.244778, 16.818513], [7.598013, 1.686872, 17.76124], [1.894517, 3.418866, 18.650895], [9.495352, 0.852921, 19.464758], [1.898166, 1.692885, 0.854838], [3.798924, 3.419448, 1.758453], [3.796742, 0.85864, 2.624082], [1.898181, 2.582188, 3.279391], [1.895964, 8.509891, 4.460367], [1.91722, 2.514802, 13.815412], [3.79511, 4.241539, 13.165208], [7.595267, 1.689086, 12.257936], [1.892436, 3.418276, 11.380671], [1.89272, 0.841959, 10.612096], [7.594981, 2.546145, 9.729061], [1.895828, 4.244839, 8.84764], [1.897008, 1.672287, 8.076605], [3.796108, 3.395567, 7.185353], [7.595339, 0.850734, 6.275242], [1.895111, 2.568601, 5.644072], [1.93067, 5.09725, 15.019757], [3.79772, 6.768851, 16.206245], [1.902116, 8.490173, 16.87912], [1.885717, 5.940064, 17.740872], [3.798263, 7.659082, 18.639433], [3.798304, 5.104118, 19.466016], [3.797867, 5.939948, 0.85275], [5.698592, 7.665723, 1.755383], [5.698088, 5.109806, 2.642138], [3.797176, 6.831289, 3.277192], [3.795505, 4.261271, 4.462408], [3.795124, 6.759076, 13.829072], [5.691418, 8.478468, 13.189743], [1.885261, 5.942558, 12.275482], [3.795157, 7.659509, 11.391023], [3.79519, 5.094479, 10.612019], [1.89542, 6.791447, 9.731728], [3.79559, 8.491379, 8.848934], [3.795678, 5.921174, 8.076946], [5.694452, 7.644187, 7.187033], [1.897518, 5.098712, 6.270589], [3.795338, 6.816986, 5.641783], [3.795371, 0.869977, 15.020539], [5.6792, 2.528297, 16.219191], [3.797343, 4.253165, 16.904408], [3.798199, 1.677258, 17.762787], [5.701097, 3.418918, 18.650876], [5.700499, 0.853021, 19.464892], [5.69779, 1.692573, 0.856427], [7.597461, 3.419657, 1.758363], [7.599665, 0.858194, 2.62375], [5.698317, 2.581419, 3.279209], [5.697341, 8.508696, 4.460469], [5.673615, 2.514591, 13.815283], [7.595227, 4.234132, 13.241564], [3.796027, 1.682082, 12.253178], [5.697854, 3.418531, 11.380371], [5.697886, 0.841832, 10.61196], [3.795261, 2.545585, 9.729686], [5.695461, 4.244923, 8.847334], [5.694121, 1.6722, 8.076859], [7.595722, 3.396003, 7.187041], [3.795893, 0.849673, 6.274149], [5.695951, 2.567921, 5.643752], [5.661077, 5.097367, 15.019785], [7.597755, 6.791918, 16.198013], [5.693498, 8.49021, 16.878711], [5.710284, 5.939746, 17.740526], [7.597504, 7.660445, 18.639955], [7.597635, 5.10878, 19.489462], [7.59782, 5.939315, 0.851799], [1.898121, 7.665917, 1.756696], [1.89854, 5.107245, 2.622517], [7.598989, 6.829512, 3.277816], [7.597535, 4.261458, 4.462759], [7.595111, 6.778687, 13.835128], [1.899701, 8.479007, 13.189322], [5.70598, 5.942041, 12.275768], [7.594902, 7.660381, 11.389757], [7.594867, 5.096308, 10.590551], [5.695157, 6.791452, 9.73195], [7.595307, 8.49221, 8.850127], [7.595153, 5.924792, 8.065204], [1.897682, 7.644282, 7.187193], [5.694015, 5.098623, 6.270405], [7.595347, 6.820289, 5.643995], [7.597832, 3.103469, 15.031582]]}, "relaxed_by_dft_angstrom": {"symbols": ["Rh", "Rh", "Rh", "Rh", "Rh", "Rh", "Rh", "Rh", "Rh", "Rh", "Rh", "Rh", "Rh", "Rh", "Rh", "Rh", "Rh", "Rh", "Rh", "Rh", "Rh", "Rh", "Rh", "Rh", "Rh", "Rh", "Rh", "Rh", "Rh", "Rh", "Rh", "Rh", "Rh", "Rh", "Rh", "Rh", "Rh", "Rh", "Rh", "Rh", "Rh", "Rh", "Rh", "Rh", "Rh", "Rh", "Rh", "Rh", "Rh", "Rh", "Rh", "Rh", "Rh", "Rh", "Rh", "Rh", "Rh", "Rh", "Rh", "Rh", "Rh", "Rh", "Rh", "Rh", "Rh", "Rh", "Rh", "Rh", "Rh", "Rh", "Rh", "Rh", "Rh", "Rh", "Rh", "Rh", "Rh", "Rh", "Rh", "Rh", "Rh", "Rh", "Rh", "Rh", "Rh", "Rh", "Rh", "Rh", "B"], "cell": [[7.5994, 0.0, 0.0], [0.0, 8.496387, 0.0], [1.89985, 0.849639, 19.427952]], "positions": [[7.59633, 0.927068, 15.014127], [1.922716, 2.526103, 16.220784], [7.596762, 4.245405, 16.825139], [7.596859, 1.688181, 17.760635], [1.895001, 3.420784, 18.65219], [9.492534, 0.852591, 19.465048], [1.897281, 1.689742, 0.855797], [3.797868, 3.422598, 1.759236], [3.795708, 0.859484, 2.624861], [1.897304, 2.583985, 3.279887], [1.895802, 8.512266, 4.462252], [1.924305, 2.511674, 13.814606], [3.796362, 4.240205, 13.171584], [7.595766, 1.689542, 12.260013], [1.894051, 3.416838, 11.379875], [1.891938, 0.84119, 10.612981], [7.595868, 2.54693, 9.727507], [1.896476, 4.245496, 8.846417], [1.898371, 1.671573, 8.077408], [3.796244, 3.397338, 7.183942], [7.595642, 0.850831, 6.273278], [1.89593, 2.568163, 5.645171], [1.94007, 5.104992, 15.019757], [3.797112, 6.769931, 16.210366], [1.900679, 8.489908, 16.879225], [1.886426, 5.939031, 17.739016], [3.79768, 7.661102, 18.638543], [3.797863, 5.106025, 19.464279], [3.799496, 5.940254, 0.85353], [5.697937, 7.667518, 1.759034], [5.697356, 5.110734, 2.64599], [3.794378, 6.832681, 3.278311], [3.795088, 4.261525, 4.459752], [3.796133, 6.761057, 13.827364], [5.693802, 8.476919, 13.188947], [1.887254, 5.941469, 12.278627], [3.795669, 7.65923, 11.390671], [3.795899, 5.094652, 10.615235], [1.894857, 6.790903, 9.731608], [3.796245, 8.492063, 8.849616], [3.796282, 5.920383, 8.079598], [5.693934, 7.645992, 7.184595], [1.898923, 5.098316, 6.268994], [3.795676, 6.817366, 5.642116], [3.796502, 0.854605, 15.020215], [5.671622, 2.526015, 16.22066], [3.797167, 4.251132, 16.896531], [3.797086, 1.677054, 17.763473], [5.699548, 3.420565, 18.652267], [5.701496, 0.852912, 19.465597], [5.697299, 1.693573, 0.856628], [7.596706, 3.42331, 1.758144], [7.599099, 0.859658, 2.623704], [5.698036, 2.5835, 3.280196], [5.698206, 8.510164, 4.45857], [5.667602, 2.511456, 13.814499], [7.595795, 4.233517, 13.2372], [3.795939, 1.678306, 12.25561], [5.697859, 3.416722, 11.379551], [5.69997, 0.840912, 10.613112], [3.796113, 2.544346, 9.729242], [5.695994, 4.245855, 8.845657], [5.694083, 1.671507, 8.078055], [7.595767, 3.398291, 7.184841], [3.796354, 0.850075, 6.270389], [5.696085, 2.567839, 5.644568], [5.652793, 5.105384, 15.019178], [7.597356, 6.796519, 16.198326], [5.693497, 8.48982, 16.879551], [5.708094, 5.939025, 17.738431], [7.596706, 7.661358, 18.640355], [7.596522, 5.106097, 19.484548], [7.59476, 5.939066, 0.851753], [1.896876, 7.66841, 1.753664], [1.897725, 5.106905, 2.621195], [7.600788, 6.832133, 3.278931], [7.598424, 4.262738, 4.461771], [7.595305, 6.778278, 13.836782], [1.898642, 8.477016, 13.189655], [5.704646, 5.941381, 12.277982], [7.595846, 7.659736, 11.389123], [7.595699, 5.091341, 10.596327], [5.697382, 6.791106, 9.731475], [7.595775, 8.491503, 8.847192], [7.595917, 5.925776, 8.063113], [1.89853, 7.645603, 7.185653], [5.693644, 5.098707, 6.267103], [7.595902, 6.82054, 5.643693], [7.595687, 3.10467, 15.031801]]}}, {"cell": "clean Σ9(221) tilt boundary", "k_mesh": [4, 4, 2], "energy_eV": -615856.3910071611, "stress_GPa": [[0.2942, -0.0, -0.0], [-0.0, -0.4854, -0.0], [-0.0, -0.0, -0.7075]], "total_site_moment_bohr_magnetons": 0.0, "start_made_by": "relaxation in the learned potential PET-OMat", "start_angstrom": {"symbols": ["Rh", "Rh", "Rh", "Rh", "Rh", "Rh", "Rh", "Rh", "Rh", "Rh", "Rh", "Rh", "Rh", "Rh", "Rh", "Rh", "Rh", "Rh", "Rh", "Rh", "Rh", "Rh", "Rh", "Rh", "Rh", "Rh", "Rh", "Rh", "Rh", "Rh", "Rh", "Rh", "Rh", "Rh", "Rh", "Rh", "Rh", "Rh", "Rh", "Rh", "Rh", "Rh", "Rh", "Rh", "Rh", "Rh", "Rh", "Rh", "Rh", "Rh", "Rh", "Rh", "Rh", "Rh", "Rh", "Rh", "Rh", "Rh", "Rh", "Rh", "Rh", "Rh", "Rh", "Rh", "Rh", "Rh", "Rh", "Rh", "Rh", "Rh", "Rh", "Rh", "Rh", "Rh", "Rh", "Rh", "Rh", "Rh", "Rh", "Rh", "Rh", "Rh", "Rh", "Rh", "Rh", "Rh", "Rh", "Rh", "Rh", "Rh", "Rh", "Rh", "Rh", "Rh", "Rh", "Rh"], "cell": [[8.060381, -0.0, -0.0], [-0.0, 8.060381, -0.0], [0.0, 0.0, 20.782022]], "positions": [[3.3586, 7.579174, 16.051456], [4.701997, 1.852554, 16.621307], [3.3586, 4.03587, 17.299337], [4.701997, 6.291034, 17.965432], [3.3586, 0.482644, 18.555604], [4.701997, 2.700612, 19.188815], [3.3586, 4.92499, 19.835748], [4.701997, 7.198304, 20.455529], [0.671807, 1.362302, 0.320441], [2.015203, 3.58027, 0.953652], [0.671807, 5.832261, 1.543824], [2.015203, 0.027043, 2.209919], [0.671807, 2.21036, 2.887949], [2.015203, 4.54412, 3.4578], [0.671807, 6.694467, 4.010562], [2.015203, 2.664277, 5.107683], [2.015203, 5.428828, 15.498694], [3.3586, 1.398637, 14.401573], [2.015203, 3.548984, 13.848811], [3.3586, 5.882744, 13.27896], [2.015203, 8.066061, 12.600929], [3.3586, 2.260843, 11.934835], [2.015203, 4.512834, 11.344663], [3.3586, 6.730802, 10.711452], [2.015203, 0.8948, 10.064519], [3.3586, 3.168114, 9.444737], [2.015203, 5.392493, 8.797804], [3.3586, 7.61046, 8.164593], [2.015203, 1.80207, 7.574421], [3.3586, 4.057234, 6.908327], [2.015203, 6.240551, 6.230296], [3.3586, 0.51393, 5.660445], [6.045394, 7.579174, 16.051456], [7.388791, 1.852554, 16.621307], [6.045394, 4.03587, 17.299337], [7.388791, 6.291034, 17.965432], [6.045394, 0.482644, 18.555604], [7.388791, 2.700612, 19.188815], [6.045394, 4.92499, 19.835748], [7.388791, 7.198304, 20.455529], [3.3586, 1.362302, 0.320441], [4.701997, 3.58027, 0.953652], [3.3586, 5.832261, 1.543824], [4.701997, 0.027043, 2.209919], [3.3586, 2.21036, 2.887949], [4.701997, 4.54412, 3.4578], [3.3586, 6.694467, 4.010562], [4.701997, 2.664277, 5.107683], [4.701997, 5.428828, 15.498694], [6.045394, 1.398637, 14.401573], [4.701997, 3.548984, 13.848811], [6.045394, 5.882744, 13.27896], [4.701997, 8.066061, 12.600929], [6.045394, 2.260843, 11.934835], [4.701997, 4.512834, 11.344663], [6.045394, 6.730802, 10.711452], [4.701997, 0.8948, 10.064519], [6.045394, 3.168114, 9.444737], [4.701997, 5.392493, 8.797804], [6.045394, 7.61046, 8.164593], [4.701997, 1.80207, 7.574421], [6.045394, 4.057234, 6.908327], [4.701997, 6.240551, 6.230296], [6.045394, 0.51393, 5.660445], [0.671807, 7.579174, 16.051456], [2.015203, 1.852554, 16.621307], [0.671807, 4.03587, 17.299337], [2.015203, 6.291034, 17.965432], [0.671807, 0.482644, 18.555604], [2.015203, 2.700612, 19.188815], [0.671807, 4.92499, 19.835748], [2.015203, 7.198304, 20.455529], [6.045394, 1.362302, 0.320441], [7.388791, 3.58027, 0.953652], [6.045394, 5.832261, 1.543824], [7.388791, 0.027043, 2.209919], [6.045394, 2.21036, 2.887949], [7.388791, 4.54412, 3.4578], [6.045394, 6.694467, 4.010562], [7.388791, 2.664277, 5.107683], [7.388791, 5.428828, 15.498694], [0.671807, 1.398637, 14.401573], [7.388791, 3.548984, 13.848811], [0.671807, 5.882744, 13.27896], [7.388791, 8.066061, 12.600929], [0.671807, 2.260843, 11.934835], [7.388791, 4.512834, 11.344663], [0.671807, 6.730802, 10.711452], [7.388791, 0.8948, 10.064519], [0.671807, 3.168114, 9.444737], [7.388791, 5.392493, 8.797804], [0.671807, 7.61046, 8.164593], [7.388791, 1.80207, 7.574421], [0.671807, 4.057234, 6.908327], [7.388791, 6.240551, 6.230296], [0.671807, 0.51393, 5.660445]]}, "relaxed_by_dft_angstrom": {"symbols": ["Rh", "Rh", "Rh", "Rh", "Rh", "Rh", "Rh", "Rh", "Rh", "Rh", "Rh", "Rh", "Rh", "Rh", "Rh", "Rh", "Rh", "Rh", "Rh", "Rh", "Rh", "Rh", "Rh", "Rh", "Rh", "Rh", "Rh", "Rh", "Rh", "Rh", "Rh", "Rh", "Rh", "Rh", "Rh", "Rh", "Rh", "Rh", "Rh", "Rh", "Rh", "Rh", "Rh", "Rh", "Rh", "Rh", "Rh", "Rh", "Rh", "Rh", "Rh", "Rh", "Rh", "Rh", "Rh", "Rh", "Rh", "Rh", "Rh", "Rh", "Rh", "Rh", "Rh", "Rh", "Rh", "Rh", "Rh", "Rh", "Rh", "Rh", "Rh", "Rh", "Rh", "Rh", "Rh", "Rh", "Rh", "Rh", "Rh", "Rh", "Rh", "Rh", "Rh", "Rh", "Rh", "Rh", "Rh", "Rh", "Rh", "Rh", "Rh", "Rh", "Rh", "Rh", "Rh", "Rh"], "cell": [[8.060381, 0.0, 0.0], [0.0, 8.060381, 0.0], [0.0, 0.0, 20.782022]], "positions": [[3.3586, 7.581341, 16.048625], [4.701997, 1.863163, 16.630248], [3.3586, 4.046292, 17.308897], [4.701997, 6.29341, 17.966564], [3.3586, 0.483321, 18.555436], [4.701997, 2.701338, 19.191984], [3.3586, 4.923671, 19.841101], [4.701997, 7.199623, 20.450177], [0.671807, 1.361575, 0.317271], [2.015203, 3.579593, 0.95382], [0.671807, 5.829884, 1.542692], [2.015203, 0.016621, 2.200359], [0.671807, 2.199751, 2.879008], [2.015203, 4.541954, 3.460631], [0.671807, 6.699629, 4.013869], [2.015203, 2.669439, 5.104376], [2.015203, 5.423666, 15.495387], [3.3586, 1.393475, 14.40488], [2.015203, 3.551151, 13.851642], [3.3586, 5.893353, 13.270019], [2.015203, 8.076483, 12.59137], [3.3586, 2.26322, 11.933703], [2.015203, 4.513511, 11.344831], [3.3586, 6.731529, 10.708282], [2.015203, 0.893481, 10.059166], [3.3586, 3.169433, 9.45009], [2.015203, 5.391766, 8.800973], [3.3586, 7.609784, 8.164425], [2.015203, 1.799694, 7.575553], [3.3586, 4.046812, 6.917886], [2.015203, 6.229941, 6.239237], [3.3586, 0.511763, 5.657614], [6.045394, 7.581341, 16.048625], [7.388791, 1.863163, 16.630248], [6.045394, 4.046292, 17.308897], [7.388791, 6.29341, 17.966564], [6.045394, 0.483321, 18.555436], [7.388791, 2.701338, 19.191984], [6.045394, 4.923671, 19.841101], [7.388791, 7.199623, 20.450177], [3.3586, 1.361575, 0.317271], [4.701997, 3.579593, 0.95382], [3.3586, 5.829884, 1.542692], [4.701997, 0.016621, 2.200359], [3.3586, 2.199751, 2.879008], [4.701997, 4.541954, 3.460631], [3.3586, 6.699629, 4.013869], [4.701997, 2.669439, 5.104376], [4.701997, 5.423666, 15.495387], [6.045394, 1.393475, 14.40488], [4.701997, 3.551151, 13.851642], [6.045394, 5.893353, 13.270019], [4.701997, 8.076483, 12.59137], [6.045394, 2.26322, 11.933703], [4.701997, 4.513511, 11.344831], [6.045394, 6.731529, 10.708282], [4.701997, 0.893481, 10.059166], [6.045394, 3.169433, 9.45009], [4.701997, 5.391766, 8.800973], [6.045394, 7.609784, 8.164425], [4.701997, 1.799694, 7.575553], [6.045394, 4.046812, 6.917886], [4.701997, 6.229941, 6.239237], [6.045394, 0.511763, 5.657614], [0.671807, 7.581341, 16.048625], [2.015203, 1.863163, 16.630248], [0.671807, 4.046292, 17.308897], [2.015203, 6.29341, 17.966564], [0.671807, 0.483321, 18.555436], [2.015203, 2.701338, 19.191984], [0.671807, 4.923671, 19.841101], [2.015203, 7.199623, 20.450177], [6.045394, 1.361575, 0.317271], [7.388791, 3.579593, 0.95382], [6.045394, 5.829884, 1.542692], [7.388791, 0.016621, 2.200359], [6.045394, 2.199751, 2.879008], [7.388791, 4.541954, 3.460631], [6.045394, 6.699629, 4.013869], [7.388791, 2.669439, 5.104376], [7.388791, 5.423666, 15.495387], [0.671807, 1.393475, 14.40488], [7.388791, 3.551151, 13.851642], [0.671807, 5.893353, 13.270019], [7.388791, 8.076483, 12.59137], [0.671807, 2.26322, 11.933703], [7.388791, 4.513511, 11.344831], [0.671807, 6.731529, 10.708282], [7.388791, 0.893481, 10.059166], [0.671807, 3.169433, 9.45009], [7.388791, 5.391766, 8.800973], [0.671807, 7.609784, 8.164425], [7.388791, 1.799694, 7.575553], [0.671807, 4.046812, 6.917886], [7.388791, 6.229941, 6.239237], [0.671807, 0.511763, 5.657614]]}}, {"cell": "Σ9(221) tilt boundary with one B", "site": "interstitial, with like sites only 2.69 Å apart, 8 neighbours at 2.08–2.57 Å and the next at 3.39", "energy_from_the_grain_eV": -1.043, "k_mesh": [4, 4, 2], "energy_eV": -616014.2345971089, "stress_GPa": [[-0.2642, -0.0, -0.0], [-0.0, -1.1151, 0.2849], [-0.0, 0.2849, -2.069]], "total_site_moment_bohr_magnetons": 0.0, "start_made_by": "relaxation in the learned potential PET-OMat", "start_angstrom": {"symbols": ["Rh", "Rh", "Rh", "Rh", "Rh", "Rh", "Rh", "Rh", "Rh", "Rh", "Rh", "Rh", "Rh", "Rh", "Rh", "Rh", "Rh", "Rh", "Rh", "Rh", "Rh", "Rh", "Rh", "Rh", "Rh", "Rh", "Rh", "Rh", "Rh", "Rh", "Rh", "Rh", "Rh", "Rh", "Rh", "Rh", "Rh", "Rh", "Rh", "Rh", "Rh", "Rh", "Rh", "Rh", "Rh", "Rh", "Rh", "Rh", "Rh", "Rh", "Rh", "Rh", "Rh", "Rh", "Rh", "Rh", "Rh", "Rh", "Rh", "Rh", "Rh", "Rh", "Rh", "Rh", "Rh", "Rh", "Rh", "Rh", "Rh", "Rh", "Rh", "Rh", "Rh", "Rh", "Rh", "Rh", "Rh", "Rh", "Rh", "Rh", "Rh", "Rh", "Rh", "Rh", "Rh", "Rh", "Rh", "Rh", "Rh", "Rh", "Rh", "Rh", "Rh", "Rh", "Rh", "Rh", "B"], "cell": [[8.060381, 0.0, 0.0], [0.0, 8.060381, 0.0], [0.0, 0.0, 20.782022]], "positions": [[3.359074, 7.593108, 16.056216], [4.703169, 1.885138, 16.623082], [3.359074, 4.065676, 17.303646], [4.703135, 6.311071, 17.963863], [3.359074, 0.50386, 18.548625], [4.702617, 2.719998, 19.179751], [3.359074, 4.94179, 19.82982], [4.70473, 7.220954, 20.439507], [0.670992, 1.386288, 0.304473], [2.019665, 3.598756, 0.930799], [0.6703, 5.858162, 1.524948], [2.009225, 0.03287, 2.183147], [0.674941, 2.222677, 2.865534], [1.986102, 4.536373, 3.429808], [0.655912, 6.735145, 4.000854], [2.00993, 2.653631, 5.111184], [2.015308, 5.442821, 15.496242], [3.359074, 1.386608, 14.411592], [2.014167, 3.546438, 13.877991], [3.359074, 5.879876, 13.274292], [2.015046, 8.062985, 12.605784], [3.359074, 2.248101, 11.968344], [2.014643, 4.50098, 11.363147], [3.359074, 6.717666, 10.721386], [2.016247, 0.880636, 10.08022], [3.359074, 3.143807, 9.507177], [2.014618, 5.372309, 8.823853], [3.359074, 7.594818, 8.186487], [2.014503, 1.789, 7.607639], [3.359074, 4.0208, 6.953475], [2.007956, 6.22586, 6.245977], [3.359074, 0.520133, 5.69819], [6.046166, 7.594196, 16.05488], [7.389265, 1.886997, 16.621027], [6.046047, 4.064802, 17.30456], [7.389265, 6.310181, 17.963572], [6.045562, 0.504671, 18.547602], [7.389265, 2.722499, 19.18355], [6.047598, 4.942245, 19.83394], [7.389265, 7.227405, 20.431657], [3.359074, 1.383289, 0.307659], [4.698484, 3.598756, 0.930799], [3.359074, 5.860846, 1.506451], [4.708923, 0.03287, 2.183147], [3.359074, 2.2105, 2.868017], [4.732046, 4.536373, 3.429808], [3.359074, 6.778615, 3.998658], [4.708218, 2.653631, 5.111184], [4.70284, 5.442821, 15.496242], [6.046376, 1.386127, 14.408534], [4.703981, 3.546438, 13.877991], [6.046535, 5.882316, 13.275572], [4.703103, 8.062985, 12.605784], [6.046423, 2.253879, 11.950146], [4.703505, 4.50098, 11.363147], [6.045654, 6.717975, 10.72276], [4.701901, 0.880636, 10.08022], [6.045796, 3.158309, 9.469485], [4.703531, 5.372309, 8.823853], [6.050922, 7.598596, 8.192155], [4.703646, 1.789, 7.607639], [6.065647, 4.026316, 6.938878], [4.710192, 6.22586, 6.245977], [6.042117, 0.49638, 5.69299], [0.671982, 7.594196, 16.05488], [2.01498, 1.885138, 16.623082], [0.672102, 4.064802, 17.30456], [2.015013, 6.311071, 17.963863], [0.672587, 0.504671, 18.547602], [2.015532, 2.719998, 19.179751], [0.670551, 4.942245, 19.83394], [2.013418, 7.220954, 20.439507], [6.047157, 1.386288, 0.304473], [7.389265, 3.602228, 0.948318], [6.047849, 5.858162, 1.524948], [7.389265, 0.041472, 2.186507], [6.043208, 2.222677, 2.865534], [7.389265, 4.561441, 3.466686], [6.062236, 6.735145, 4.000854], [7.389265, 2.651651, 5.103279], [7.389265, 5.441117, 15.496359], [0.671773, 1.386127, 14.408534], [7.389265, 3.545644, 13.874493], [0.671614, 5.882316, 13.275572], [7.389265, 8.065307, 12.60451], [0.671725, 2.253879, 11.950146], [7.389265, 4.500781, 11.362555], [0.672494, 6.717975, 10.72276], [7.389265, 0.885351, 10.083253], [0.672353, 3.158309, 9.469485], [7.389265, 5.379486, 8.817863], [0.667226, 7.598596, 8.192155], [7.389265, 1.787152, 7.593747], [0.652502, 4.026316, 6.938878], [7.389265, 6.220988, 6.246487], [0.676031, 0.49638, 5.69299], [3.359074, 4.824941, 5.031561]]}, "relaxed_by_dft_angstrom": {"symbols": ["Rh", "Rh", "Rh", "Rh", "Rh", "Rh", "Rh", "Rh", "Rh", "Rh", "Rh", "Rh", "Rh", "Rh", "Rh", "Rh", "Rh", "Rh", "Rh", "Rh", "Rh", "Rh", "Rh", "Rh", "Rh", "Rh", "Rh", "Rh", "Rh", "Rh", "Rh", "Rh", "Rh", "Rh", "Rh", "Rh", "Rh", "Rh", "Rh", "Rh", "Rh", "Rh", "Rh", "Rh", "Rh", "Rh", "Rh", "Rh", "Rh", "Rh", "Rh", "Rh", "Rh", "Rh", "Rh", "Rh", "Rh", "Rh", "Rh", "Rh", "Rh", "Rh", "Rh", "Rh", "Rh", "Rh", "Rh", "Rh", "Rh", "Rh", "Rh", "Rh", "Rh", "Rh", "Rh", "Rh", "Rh", "Rh", "Rh", "Rh", "Rh", "Rh", "Rh", "Rh", "Rh", "Rh", "Rh", "Rh", "Rh", "Rh", "Rh", "Rh", "Rh", "Rh", "Rh", "Rh", "B"], "cell": [[8.060381, 0.0, 0.0], [0.0, 8.060381, 0.0], [0.0, 0.0, 20.782022]], "positions": [[3.359074, 7.589103, 16.051649], [4.704026, 1.882649, 16.623112], [3.359074, 4.063433, 17.30092], [4.703444, 6.31232, 17.962769], [3.359074, 0.50094, 18.549387], [4.702181, 2.718226, 19.176736], [3.359074, 4.943289, 19.826567], [4.706195, 7.222214, 20.440762], [0.670543, 1.387355, 0.305738], [2.019756, 3.602925, 0.926498], [0.674434, 5.855311, 1.528188], [2.006736, 0.037804, 2.185265], [0.677743, 2.229243, 2.866913], [1.986265, 4.537694, 3.434591], [0.6563, 6.740714, 3.997992], [2.004979, 2.644338, 5.115104], [2.014461, 5.440043, 15.496892], [3.359074, 1.389567, 14.414045], [2.013895, 3.546686, 13.875132], [3.359074, 5.877889, 13.275984], [2.015293, 8.061366, 12.608359], [3.359074, 2.246601, 11.972356], [2.014516, 4.500479, 11.362321], [3.359074, 6.717278, 10.724492], [2.016056, 0.880453, 10.081255], [3.359074, 3.142219, 9.504799], [2.014236, 5.372214, 8.823349], [3.359074, 7.596007, 8.189238], [2.012977, 1.7865, 7.606784], [3.359074, 4.019242, 6.94889], [2.008117, 6.223093, 6.245295], [3.359074, 0.516609, 5.702808], [6.046288, 7.592509, 16.049535], [7.389265, 1.885138, 16.624574], [6.046151, 4.063394, 17.304782], [7.389265, 6.311277, 17.961088], [6.044562, 0.503537, 18.546035], [7.389265, 2.72242, 19.183555], [6.047803, 4.94429, 19.83118], [7.389265, 7.227262, 20.431921], [3.359074, 1.385629, 0.305921], [4.698392, 3.602925, 0.926498], [3.359074, 5.861828, 1.512269], [4.711413, 0.037804, 2.185265], [3.359074, 2.217613, 2.862583], [4.731884, 4.537694, 3.434591], [3.359074, 6.783085, 3.999377], [4.71317, 2.644338, 5.115104], [4.703687, 5.440043, 15.496892], [6.048242, 1.390804, 14.408933], [4.704253, 3.546686, 13.875132], [6.045928, 5.882571, 13.276953], [4.702856, 8.061366, 12.608359], [6.046054, 2.252974, 11.950301], [4.703633, 4.500479, 11.362321], [6.046262, 6.718433, 10.724224], [4.702093, 0.880453, 10.081255], [6.044481, 3.157208, 9.469162], [4.703912, 5.372214, 8.823349], [6.053054, 7.59711, 8.194282], [4.705171, 1.7865, 7.606784], [6.066714, 4.027609, 6.937709], [4.710031, 6.223093, 6.245295], [6.042936, 0.493879, 5.693157], [0.671861, 7.592509, 16.049535], [2.014122, 1.882649, 16.623112], [0.671997, 4.063394, 17.304782], [2.014705, 6.31232, 17.962769], [0.673587, 0.503537, 18.546035], [2.015968, 2.718226, 19.176736], [0.670346, 4.94429, 19.83118], [2.011953, 7.222214, 20.440762], [6.047605, 1.387355, 0.305738], [7.389265, 3.606007, 0.948019], [6.043714, 5.855311, 1.528188], [7.389265, 0.046191, 2.184058], [6.040405, 2.229243, 2.866913], [7.389265, 4.567256, 3.470604], [6.061848, 6.740714, 3.997992], [7.389265, 2.652912, 5.103697], [7.389265, 5.438203, 15.496075], [0.669906, 1.390804, 14.408933], [7.389265, 3.547669, 13.869629], [0.67222, 5.882571, 13.276953], [7.389265, 8.063013, 12.608541], [0.672094, 2.252974, 11.950301], [7.389265, 4.500124, 11.362048], [0.671886, 6.718433, 10.724224], [7.389265, 0.886876, 10.08795], [0.673667, 3.157208, 9.469162], [7.389265, 5.378607, 8.817732], [0.665095, 7.59711, 8.194282], [7.389265, 1.782669, 7.595856], [0.651435, 4.027609, 6.937709], [7.389265, 6.212959, 6.237688], [0.675213, 0.493879, 5.693157], [3.359074, 4.829139, 5.031131]]}}, {"cell": "Σ9(221) tilt boundary with one B", "site": "interstitial, with like sites only 2.69 Å apart, 5 neighbours at 1.99–2.14 Å and the next at 2.84", "energy_from_the_grain_eV": -0.724, "k_mesh": [4, 4, 2], "energy_eV": -616013.9079175332, "stress_GPa": [[-0.543, -0.0, -0.0], [-0.0, -1.7522, -0.1965], [-0.0, -0.1965, -2.2885]], "total_site_moment_bohr_magnetons": 0.0, "start_made_by": "relaxation in the learned potential PET-OMat", "start_angstrom": {"symbols": ["Rh", "Rh", "Rh", "Rh", "Rh", "Rh", "Rh", "Rh", "Rh", "Rh", "Rh", "Rh", "Rh", "Rh", "Rh", "Rh", "Rh", "Rh", "Rh", "Rh", "Rh", "Rh", "Rh", "Rh", "Rh", "Rh", "Rh", "Rh", "Rh", "Rh", "Rh", "Rh", "Rh", "Rh", "Rh", "Rh", "Rh", "Rh", "Rh", "Rh", "Rh", "Rh", "Rh", "Rh", "Rh", "Rh", "Rh", "Rh", "Rh", "Rh", "Rh", "Rh", "Rh", "Rh", "Rh", "Rh", "Rh", "Rh", "Rh", "Rh", "Rh", "Rh", "Rh", "Rh", "Rh", "Rh", "Rh", "Rh", "Rh", "Rh", "Rh", "Rh", "Rh", "Rh", "Rh", "Rh", "Rh", "Rh", "Rh", "Rh", "Rh", "Rh", "Rh", "Rh", "Rh", "Rh", "Rh", "Rh", "Rh", "Rh", "Rh", "Rh", "Rh", "Rh", "Rh", "Rh", "B"], "cell": [[8.060381, 0.0, 0.0], [0.0, 8.060381, 0.0], [0.0, 0.0, 20.782022]], "positions": [[3.355899, 7.581232, 16.037786], [4.698872, 1.856881, 16.634987], [3.355899, 4.040028, 17.305612], [4.69872, 6.290865, 17.960261], [3.355899, 0.476428, 18.54887], [4.698878, 2.691571, 19.185366], [3.355899, 4.916179, 19.829244], [4.697157, 7.191521, 20.439425], [0.67041, 1.347133, 0.30618], [2.012959, 3.569614, 0.935072], [0.670316, 5.824835, 1.522398], [2.008412, -0.000595, 2.199537], [0.679115, 2.186611, 2.847096], [2.019647, 4.529871, 3.427542], [0.678267, 6.689939, 4.022086], [2.025287, 2.671762, 5.094804], [2.014041, 5.423987, 15.501895], [3.355899, 1.410273, 14.415833], [2.012616, 3.563193, 13.862726], [3.355899, 5.909716, 13.284466], [2.013896, 8.089929, 12.608856], [3.355899, 2.282414, 11.951967], [2.013261, 4.528689, 11.362088], [3.355899, 6.743264, 10.722524], [2.019518, 0.918101, 10.088885], [3.355899, 3.186122, 9.466612], [2.008337, 5.403354, 8.816361], [3.355899, 7.63392, 8.190877], [2.011896, 1.819965, 7.590973], [3.355899, 4.06082, 6.918482], [2.029536, 6.260729, 6.266077], [3.355899, 0.514468, 5.668567], [6.042311, 7.578579, 16.038051], [7.38609, 1.855022, 16.634301], [6.041232, 4.041617, 17.302547], [7.38609, 6.290616, 17.961114], [6.041327, 0.473067, 18.547449], [7.38609, 2.685997, 19.166971], [6.041133, 4.917073, 19.826701], [7.38609, 7.191203, 20.442], [3.355899, 1.344699, 0.314263], [4.698839, 3.569614, 0.935072], [3.355899, 5.822703, 1.52802], [4.703387, -0.000595, 2.199537], [3.355899, 2.189565, 2.862353], [4.692152, 4.529871, 3.427542], [3.355899, 6.6874, 4.017312], [4.686511, 2.671762, 5.094804], [4.697758, 5.423987, 15.501895], [6.042076, 1.407865, 14.415381], [4.699182, 3.563193, 13.862726], [6.042032, 5.90954, 13.289046], [4.697902, 8.089929, 12.608856], [6.042524, 2.276742, 11.957305], [4.698538, 4.528689, 11.362088], [6.038458, 6.747786, 10.731533], [4.692281, 0.918101, 10.088885], [6.050027, 3.177678, 9.481376], [4.703461, 5.403354, 8.816361], [6.023004, 7.636926, 8.216099], [4.699902, 1.819965, 7.590973], [6.005382, 4.052926, 6.943646], [4.682263, 6.260729, 6.266077], [6.019211, 0.512639, 5.687749], [0.669487, 7.578579, 16.038051], [2.012926, 1.856881, 16.634987], [0.670567, 4.041617, 17.302547], [2.013079, 6.290865, 17.960261], [0.670471, 0.473067, 18.547449], [2.012921, 2.691571, 19.185366], [0.670666, 4.917073, 19.826701], [2.014642, 7.191521, 20.439425], [6.041388, 1.347133, 0.30618], [7.38609, 3.555518, 0.893807], [6.041482, 5.824835, 1.522398], [7.38609, 0.001271, 2.197672], [6.032684, 2.186611, 2.847096], [7.38609, 4.522473, 3.370506], [6.033532, 6.689939, 4.022086], [7.38609, 2.588733, 5.046652], [7.38609, 5.42359, 15.502813], [0.669722, 1.407865, 14.415381], [7.38609, 3.562729, 13.864807], [0.669766, 5.90954, 13.289046], [7.38609, 8.088902, 12.608001], [0.669275, 2.276742, 11.957305], [7.38609, 4.529357, 11.365682], [0.673341, 6.747786, 10.731533], [7.38609, 0.911524, 10.084447], [0.661772, 3.177678, 9.481376], [7.38609, 5.410563, 8.854488], [0.688794, 7.636926, 8.216099], [7.38609, 1.795847, 7.603921], [0.706416, 4.052926, 6.943646], [7.38609, 6.384485, 6.325489], [0.692587, 0.512639, 5.687749], [7.38609, 4.617932, 5.406943]]}, "relaxed_by_dft_angstrom": {"symbols": ["Rh", "Rh", "Rh", "Rh", "Rh", "Rh", "Rh", "Rh", "Rh", "Rh", "Rh", "Rh", "Rh", "Rh", "Rh", "Rh", "Rh", "Rh", "Rh", "Rh", "Rh", "Rh", "Rh", "Rh", "Rh", "Rh", "Rh", "Rh", "Rh", "Rh", "Rh", "Rh", "Rh", "Rh", "Rh", "Rh", "Rh", "Rh", "Rh", "Rh", "Rh", "Rh", "Rh", "Rh", "Rh", "Rh", "Rh", "Rh", "Rh", "Rh", "Rh", "Rh", "Rh", "Rh", "Rh", "Rh", "Rh", "Rh", "Rh", "Rh", "Rh", "Rh", "Rh", "Rh", "Rh", "Rh", "Rh", "Rh", "Rh", "Rh", "Rh", "Rh", "Rh", "Rh", "Rh", "Rh", "Rh", "Rh", "Rh", "Rh", "Rh", "Rh", "Rh", "Rh", "Rh", "Rh", "Rh", "Rh", "Rh", "Rh", "Rh", "Rh", "Rh", "Rh", "Rh", "Rh", "B"], "cell": [[8.060381, 0.0, 0.0], [0.0, 8.060381, 0.0], [0.0, 0.0, 20.782022]], "positions": [[3.355899, 7.582753, 16.038727], [4.698729, 1.8573, 16.632099], [3.355899, 4.039211, 17.303624], [4.698321, 6.290789, 17.958793], [3.355899, 0.477408, 18.547239], [4.699613, 2.69192, 19.182545], [3.355899, 4.916719, 19.826951], [4.696455, 7.19277, 20.439057], [0.671166, 1.348263, 0.306956], [2.010114, 3.57364, 0.934012], [0.672159, 5.825821, 1.521931], [2.010116, 0.001378, 2.200224], [0.673739, 2.194686, 2.846323], [2.023735, 4.531613, 3.434846], [0.675819, 6.696638, 4.017174], [2.027905, 2.66173, 5.09294], [2.013765, 5.426224, 15.501566], [3.355899, 1.409935, 14.41414], [2.012202, 3.562603, 13.866528], [3.355899, 5.907971, 13.284805], [2.014532, 8.087062, 12.611842], [3.355899, 2.284483, 11.955126], [2.013612, 4.528181, 11.362929], [3.355899, 6.743005, 10.72512], [2.018956, 0.921002, 10.092844], [3.355899, 3.185911, 9.468079], [2.008548, 5.400174, 8.815848], [3.355899, 7.634926, 8.197793], [2.011057, 1.822419, 7.593579], [3.355899, 4.060425, 6.914325], [2.030975, 6.263273, 6.265185], [3.355899, 0.50798, 5.674057], [6.042346, 7.578525, 16.039105], [7.38609, 1.855983, 16.629339], [6.040779, 4.041131, 17.3005], [7.38609, 6.290029, 17.959923], [6.041587, 0.471852, 18.547848], [7.38609, 2.682404, 19.160561], [6.040603, 4.917487, 19.82336], [7.38609, 7.190232, 20.443694], [3.355899, 1.34725, 0.314053], [4.701685, 3.57364, 0.934012], [3.355899, 5.822177, 1.525498], [4.701683, 0.001378, 2.200224], [3.355899, 2.194065, 2.855614], [4.688064, 4.531613, 3.434846], [3.355899, 6.688129, 4.014677], [4.683894, 2.66173, 5.09294], [4.698033, 5.426224, 15.501566], [6.041271, 1.407543, 14.415199], [4.699597, 3.562603, 13.866528], [6.042399, 5.907095, 13.286815], [4.697267, 8.087062, 12.611842], [6.042471, 2.27856, 11.960793], [4.698187, 4.528181, 11.362929], [6.038047, 6.748134, 10.731993], [4.692843, 0.921002, 10.092844], [6.04995, 3.178048, 9.479766], [4.703251, 5.400174, 8.815848], [6.021157, 7.635919, 8.221182], [4.700741, 1.822419, 7.593579], [6.005828, 4.054133, 6.937777], [4.680823, 6.263273, 6.265185], [6.016094, 0.505477, 5.696187], [0.669452, 7.578525, 16.039105], [2.013069, 1.8573, 16.632099], [0.671019, 4.041131, 17.3005], [2.013478, 6.290789, 17.958793], [0.670211, 0.471852, 18.547848], [2.012185, 2.69192, 19.182545], [0.671196, 4.917487, 19.82336], [2.015344, 7.19277, 20.439057], [6.040633, 1.348263, 0.306956], [7.38609, 3.557841, 0.888662], [6.03964, 5.825821, 1.521931], [7.38609, -0.000304, 2.198188], [6.038059, 2.194686, 2.846323], [7.38609, 4.518729, 3.368241], [6.035979, 6.696638, 4.017174], [7.38609, 2.583407, 5.0526], [7.38609, 5.425724, 15.50171], [0.670527, 1.407543, 14.415199], [7.38609, 3.560989, 13.868592], [0.6694, 5.907095, 13.286815], [7.38609, 8.086337, 12.60877], [0.669328, 2.27856, 11.960793], [7.38609, 4.528318, 11.364769], [0.673751, 6.748134, 10.731993], [7.38609, 0.913586, 10.08682], [0.661849, 3.178048, 9.479766], [7.38609, 5.409562, 8.849543], [0.690642, 7.635919, 8.221182], [7.38609, 1.794612, 7.603629], [0.705971, 4.054133, 6.937777], [7.38609, 6.379671, 6.327191], [0.695704, 0.505477, 5.696187], [7.38609, 4.613534, 5.403847]]}}, {"cell": "clean Σ5(100) twist boundary", "k_mesh": [4, 4, 2], "energy_eV": -641516.1895458375, "stress_GPa": [[0.8023, 0.0, -0.0], [0.0, 0.8023, -0.0], [-0.0, -0.0, -0.1472]], "total_site_moment_bohr_magnetons": 0.0, "start_made_by": "relaxation in the learned potential PET-OMat", "start_angstrom": {"symbols": ["Rh", "Rh", "Rh", "Rh", "Rh", "Rh", "Rh", "Rh", "Rh", "Rh", "Rh", "Rh", "Rh", "Rh", "Rh", "Rh", "Rh", "Rh", "Rh", "Rh", "Rh", "Rh", "Rh", "Rh", "Rh", "Rh", "Rh", "Rh", "Rh", "Rh", "Rh", "Rh", "Rh", "Rh", "Rh", "Rh", "Rh", "Rh", "Rh", "Rh", "Rh", "Rh", "Rh", "Rh", "Rh", "Rh", "Rh", "Rh", "Rh", "Rh", "Rh", "Rh", "Rh", "Rh", "Rh", "Rh", "Rh", "Rh", "Rh", "Rh", "Rh", "Rh", "Rh", "Rh", "Rh", "Rh", "Rh", "Rh", "Rh", "Rh", "Rh", "Rh", "Rh", "Rh", "Rh", "Rh", "Rh", "Rh", "Rh", "Rh", "Rh", "Rh", "Rh", "Rh", "Rh", "Rh", "Rh", "Rh", "Rh", "Rh", "Rh", "Rh", "Rh", "Rh", "Rh", "Rh", "Rh", "Rh", "Rh", "Rh"], "cell": [[8.060381, -2.686794, 0.0], [2.686794, 8.060381, 0.0], [0.0, 0.0, 19.503282]], "positions": [[8.083359, 2.701958, 15.791338], [2.668111, 2.695696, 15.791338], [2.692072, 5.36479, 15.791338], [8.062528, -2.67476, 15.519738], [8.059397, 0.032864, 15.791338], [9.422802, 4.045449, 17.599945], [4.035563, 4.025347, 17.599945], [6.715907, 1.372307, 17.599945], [1.328668, 1.352205, 17.599945], [1.345544, 4.042224, 17.627482], [0.002148, 0.012033, 0.010569], [8.048191, 0.004111, 0.010569], [8.054606, 2.713164, 0.010569], [2.696864, 2.68449, 0.010569], [2.703279, 5.393543, 0.010569], [1.328668, 1.352205, 1.924476], [1.345544, 4.042224, 1.896938], [9.422802, 4.045449, 1.924476], [4.035563, 4.025347, 1.924476], [6.715907, 1.372307, 1.924476], [2.668111, 2.695696, 3.733082], [2.692072, 5.36479, 3.733082], [5.375735, 2.698827, 4.004682], [8.059397, 0.032864, 3.733082], [8.083359, 2.701958, 3.733082], [2.972624, 6.206444, 13.484723], [7.778846, -0.80879, 13.484723], [7.241705, 2.98251, 13.484723], [9.405925, 1.35543, 13.756323], [3.509765, 2.415144, 13.484723], [7.537876, 1.098317, 11.676117], [1.602657, 2.174174, 11.676117], [9.148812, 3.22348, 11.676117], [3.213594, 4.299337, 11.676117], [5.375735, 2.698827, 11.64858], [9.405925, 1.35543, 9.76221], [3.480039, 2.423431, 9.76221], [2.964337, 6.176718, 9.76221], [7.787133, -0.779064, 9.76221], [7.271431, 2.974223, 9.76221], [3.213594, 4.299337, 7.848304], [8.062528, -2.67476, 7.875841], [7.537876, 1.098317, 7.848304], [1.602657, 2.174174, 7.848304], [9.148812, 3.22348, 7.848304], [7.778846, -0.80879, 6.039697], [7.241705, 2.98251, 6.039697], [9.405925, 1.35543, 5.768097], [3.509765, 2.415144, 6.039697], [2.972624, 6.206444, 6.039697], [2.709772, 0.015165, 15.791338], [8.041698, 5.382489, 15.791338], [5.378866, -0.008797, 15.791338], [5.375735, 2.698827, 15.519738], [5.372603, 5.406451, 15.791338], [4.049214, 1.358655, 17.599945], [6.722357, -1.34824, 17.599945], [4.029113, 6.745894, 17.599945], [6.702255, 4.038999, 17.599945], [4.032338, -1.331364, 17.627482], [5.375735, 2.698827, 0.010569], [5.361397, 5.377698, 0.010569], [2.681018, 0.026371, 0.010569], [8.070451, 5.371283, 0.010569], [5.390072, 0.019956, 0.010569], [6.702255, 4.038999, 1.924476], [4.032338, -1.331364, 1.896938], [4.049214, 1.358655, 1.924476], [6.722357, -1.34824, 1.924476], [4.029113, 6.745894, 1.924476], [8.041698, 5.382489, 3.733082], [5.378866, -0.008797, 3.733082], [8.062528, -2.67476, 4.004682], [5.372603, 5.406451, 3.733082], [2.709772, 0.015165, 3.733082], [5.659418, 0.832857, 13.484723], [5.092052, 4.564797, 13.484723], [1.868117, 0.295716, 13.484723], [4.032338, -1.331364, 13.756323], [8.883352, 5.101938, 13.484723], [4.851082, 6.471904, 11.676117], [6.976245, 4.860968, 11.676117], [3.775225, 0.536686, 11.676117], [5.900388, -1.07425, 11.676117], [8.062528, -2.67476, 11.64858], [4.032338, -1.331364, 9.76221], [8.853626, 5.110225, 9.76221], [5.65113, 0.803131, 9.76221], [5.100339, 4.594523, 9.76221], [1.897844, 0.287429, 9.76221], [5.900388, -1.07425, 7.848304], [5.375735, 2.698827, 7.875841], [4.851082, 6.471904, 7.848304], [6.976245, 4.860968, 7.848304], [3.775225, 0.536686, 7.848304], [5.092052, 4.564797, 6.039697], [1.868117, 0.295716, 6.039697], [4.032338, -1.331364, 5.768097], [8.883352, 5.101938, 6.039697], [5.659418, 0.832857, 6.039697]]}, "relaxed_by_dft_angstrom": {"symbols": ["Rh", "Rh", "Rh", "Rh", "Rh", "Rh", "Rh", "Rh", "Rh", "Rh", "Rh", "Rh", "Rh", "Rh", "Rh", "Rh", "Rh", "Rh", "Rh", "Rh", "Rh", "Rh", "Rh", "Rh", "Rh", "Rh", "Rh", "Rh", "Rh", "Rh", "Rh", "Rh", "Rh", "Rh", "Rh", "Rh", "Rh", "Rh", "Rh", "Rh", "Rh", "Rh", "Rh", "Rh", "Rh", "Rh", "Rh", "Rh", "Rh", "Rh", "Rh", "Rh", "Rh", "Rh", "Rh", "Rh", "Rh", "Rh", "Rh", "Rh", "Rh", "Rh", "Rh", "Rh", "Rh", "Rh", "Rh", "Rh", "Rh", "Rh", "Rh", "Rh", "Rh", "Rh", "Rh", "Rh", "Rh", "Rh", "Rh", "Rh", "Rh", "Rh", "Rh", "Rh", "Rh", "Rh", "Rh", "Rh", "Rh", "Rh", "Rh", "Rh", "Rh", "Rh", "Rh", "Rh", "Rh", "Rh", "Rh", "Rh"], "cell": [[8.060381, -2.686794, 0.0], [2.686794, 8.060381, 0.0], [0.0, 0.0, 19.503282]], "positions": [[8.09272, 2.694908, 15.78222], [2.65875, 2.702746, 15.78222], [2.685023, 5.35543, 15.78222], [8.062528, -2.674761, 15.528626], [8.066447, 0.042224, 15.78222], [9.417969, 4.045945, 17.601695], [4.03606, 4.030181, 17.601695], [6.71541, 1.367473, 17.601695], [1.333501, 1.351709, 17.601695], [1.345544, 4.042224, 17.639641], [0.002147, 0.012033, 0.010569], [8.04953, 7.3e-05, 0.010569], [8.050569, 2.711825, 0.010569], [2.700901, 2.685829, 0.010569], [2.701939, 5.397581, 0.010569], [1.333501, 1.351709, 1.922726], [1.345544, 4.042224, 1.884779], [9.417969, 4.045945, 1.922726], [4.03606, 4.030181, 1.922726], [6.71541, 1.367473, 1.922726], [2.65875, 2.702746, 3.7422], [2.685023, 5.35543, 3.7422], [5.375735, 2.698827, 3.995795], [8.066447, 0.042224, 3.7422], [8.09272, 2.694908, 3.7422], [2.9726, 6.218163, 13.493841], [7.778869, -0.820509, 13.493841], [7.229986, 2.982486, 13.493841], [9.405925, 1.35543, 13.747436], [3.521483, 2.415168, 13.493841], [7.535373, 1.094152, 11.674367], [1.606822, 2.171672, 11.674367], [9.144648, 3.225982, 11.674367], [3.216097, 4.303502, 11.674367], [5.375735, 2.698827, 11.63642], [9.405925, 1.35543, 9.76221], [3.477612, 2.426925, 9.76221], [2.960843, 6.174292, 9.76221], [7.790626, -0.776638, 9.76221], [7.273857, 2.970729, 9.76221], [3.216097, 4.303502, 7.850054], [8.062528, -2.674761, 7.888], [7.535373, 1.094152, 7.850054], [1.606822, 2.171672, 7.850054], [9.144648, 3.225982, 7.850054], [7.778869, -0.820509, 6.030579], [7.229986, 2.982486, 6.030579], [9.405925, 1.35543, 5.776985], [3.521483, 2.415168, 6.030579], [2.9726, 6.218163, 6.030579], [2.719132, 0.008115, 15.78222], [8.032337, 5.389539, 15.78222], [5.371816, -0.018158, 15.78222], [5.375735, 2.698827, 15.528626], [5.379654, 5.415812, 15.78222], [4.044381, 1.359152, 17.601695], [6.722853, -1.343407, 17.601695], [4.028616, 6.741061, 17.601695], [6.707088, 4.038502, 17.601695], [4.032338, -1.331364, 17.639641], [5.375735, 2.698827, 0.010569], [5.362737, 5.373661, 0.010569], [2.676981, 0.025032, 0.010569], [8.074489, 5.372622, 0.010569], [5.388733, 0.023993, 0.010569], [6.707088, 4.038502, 1.922726], [4.032338, -1.331364, 1.884779], [4.044381, 1.359152, 1.922726], [6.722853, -1.343407, 1.922726], [4.028616, 6.741061, 1.922726], [8.032337, 5.389539, 3.7422], [5.371816, -0.018158, 3.7422], [8.062528, -2.674761, 3.995795], [5.379654, 5.415812, 3.7422], [2.719132, 0.008115, 3.7422], [5.659394, 0.844576, 13.493841], [5.092076, 4.553078, 13.493841], [1.856399, 0.295693, 13.493841], [4.032338, -1.331364, 13.747436], [8.895071, 5.101961, 13.493841], [4.84858, 6.46774, 11.674367], [6.98041, 4.858465, 11.674367], [3.77106, 0.539189, 11.674367], [5.90289, -1.070086, 11.674367], [8.062528, -2.674761, 11.63642], [4.032338, -1.331364, 9.76221], [8.8512, 5.113719, 9.76221], [5.647637, 0.800705, 9.76221], [5.103833, 4.596949, 9.76221], [1.90027, 0.283935, 9.76221], [5.90289, -1.070086, 7.850054], [5.375735, 2.698827, 7.888], [4.84858, 6.46774, 7.850054], [6.98041, 4.858465, 7.850054], [3.77106, 0.539189, 7.850054], [5.092076, 4.553078, 6.030579], [1.856399, 0.295693, 6.030579], [4.032338, -1.331364, 5.776985], [8.895071, 5.101961, 6.030579], [5.659394, 0.844576, 6.030579]]}}, {"cell": "Σ5(100) twist boundary with one B", "site": "interstitial, with like sites only 2.74 Å apart, 6 neighbours at 2.07–2.27 Å and the next at 2.60", "energy_from_the_grain_eV": -0.922, "k_mesh": [4, 4, 2], "energy_eV": -641673.9155499605, "stress_GPa": [[-0.1124, 0.0582, 0.422], [0.0582, -0.1071, -0.2521], [0.422, -0.2521, -1.3829]], "total_site_moment_bohr_magnetons": 0.0, "start_made_by": "relaxation in the learned potential PET-OMat", "start_angstrom": {"symbols": ["Rh", "Rh", "Rh", "Rh", "Rh", "Rh", "Rh", "Rh", "Rh", "Rh", "Rh", "Rh", "Rh", "Rh", "Rh", "Rh", "Rh", "Rh", "Rh", "Rh", "Rh", "Rh", "Rh", "Rh", "Rh", "Rh", "Rh", "Rh", "Rh", "Rh", "Rh", "Rh", "Rh", "Rh", "Rh", "Rh", "Rh", "Rh", "Rh", "Rh", "Rh", "Rh", "Rh", "Rh", "Rh", "Rh", "Rh", "Rh", "Rh", "Rh", "Rh", "Rh", "Rh", "Rh", "Rh", "Rh", "Rh", "Rh", "Rh", "Rh", "Rh", "Rh", "Rh", "Rh", "Rh", "Rh", "Rh", "Rh", "Rh", "Rh", "Rh", "Rh", "Rh", "Rh", "Rh", "Rh", "Rh", "Rh", "Rh", "Rh", "Rh", "Rh", "Rh", "Rh", "Rh", "Rh", "Rh", "Rh", "Rh", "Rh", "Rh", "Rh", "Rh", "Rh", "Rh", "Rh", "Rh", "Rh", "Rh", "Rh", "B"], "cell": [[8.060381, -2.686794, 0.0], [2.686794, 8.060381, 0.0], [0.0, 0.0, 19.503282]], "positions": [[8.137911, 2.681599, 15.79261], [2.702342, 2.684152, 15.806951], [2.737798, 5.337472, 15.788566], [8.094832, -2.678576, 15.552599], [8.11828, 0.030059, 15.805475], [9.468745, 4.029544, 17.609605], [4.087238, 4.012436, 17.614845], [6.766054, 1.34871, 17.611482], [1.379757, 1.333962, 17.617086], [1.399163, 4.027807, 17.65219], [0.054971, -0.007553, 0.019947], [8.104701, -0.01683, 0.024015], [8.115409, 2.681322, 0.009579], [2.755367, 2.666321, 0.021925], [2.75431, 5.37773, 0.019869], [1.388667, 1.334589, 1.929731], [1.406942, 4.021003, 1.902339], [9.468888, 4.019923, 1.930446], [4.096345, 3.999101, 1.92344], [6.775561, 1.344538, 1.936077], [2.713166, 2.666902, 3.755961], [2.744483, 5.327048, 3.750665], [5.423245, 2.6979, 4.000118], [8.126555, 0.02669, 3.754672], [8.144224, 2.676495, 3.768224], [2.944824, 6.259182, 13.51473], [7.748207, -0.784344, 13.522838], [7.206987, 3.022453, 13.529954], [9.397328, 1.384256, 13.767839], [3.498913, 2.450739, 13.505976], [7.50426, 1.132155, 11.707827], [1.579006, 2.208239, 11.707417], [9.118523, 3.263889, 11.703626], [3.186398, 4.342557, 11.704187], [5.348611, 2.746061, 11.664328], [9.367882, 1.405231, 9.804942], [3.444105, 2.469973, 9.796177], [2.932516, 6.222038, 9.788927], [7.760636, -0.73037, 9.798414], [7.230159, 3.010275, 9.807427], [3.168079, 4.345209, 7.899379], [8.01547, -2.617019, 7.934102], [7.496236, 1.137209, 7.884571], [1.566677, 2.22992, 7.907729], [9.087746, 3.266042, 7.917341], [7.726241, -0.76814, 6.058076], [7.207099, 3.020004, 6.046856], [9.388252, 1.386789, 5.8063], [3.487125, 2.464934, 6.082762], [2.878118, 6.25583, 6.053512], [2.76124, -0.007372, 15.795214], [8.074706, 5.374744, 15.807722], [5.421056, -0.033795, 15.78888], [5.408864, 2.696838, 15.552064], [5.431718, 5.40376, 15.809911], [4.09288, 1.341976, 17.612131], [6.774114, -1.359156, 17.613925], [4.078913, 6.724494, 17.616833], [6.755317, 4.018705, 17.618227], [4.086473, -1.344394, 17.65515], [5.433822, 2.674327, 0.016778], [5.415715, 5.356718, 0.020748], [2.732026, 0.007379, 0.022339], [8.13321, 5.351331, 0.01766], [5.444783, 0.007736, 0.021922], [6.790333, 3.993931, 1.898027], [4.104424, -1.352233, 1.875865], [4.108489, 1.343592, 1.924504], [6.782938, -1.362619, 1.936037], [4.070469, 6.72245, 1.908563], [8.097671, 5.362295, 3.738543], [5.437508, -0.031599, 3.764644], [8.091972, -2.676415, 3.992379], [5.449541, 5.375518, 3.692834], [2.771507, -0.017533, 3.738527], [5.628231, 0.885027, 13.515276], [5.059606, 4.590186, 13.524453], [1.83496, 0.332474, 13.529205], [4.021489, -1.30385, 13.767951], [8.874473, 5.138996, 13.508103], [4.818456, 6.507396, 11.703381], [6.951765, 4.899339, 11.708715], [3.743014, 0.576686, 11.701101], [5.869313, -1.031584, 11.703767], [8.03456, -2.630543, 11.665157], [3.993645, -1.289627, 9.787784], [8.816127, 5.155923, 9.795959], [5.616495, 0.840304, 9.798318], [5.07168, 4.645864, 9.789054], [1.867485, 0.323324, 9.787945], [5.865302, -1.024428, 7.890196], [5.345758, 2.745144, 7.934443], [4.815866, 6.514303, 7.891964], [6.954461, 4.889179, 7.887568], [3.744686, 0.597022, 7.894875], [5.057508, 4.55322, 6.039111], [1.804331, 0.424419, 6.035097], [4.092996, -1.27822, 5.801492], [8.86205, 5.136788, 6.072737], [5.623273, 0.905403, 6.059575], [2.072669, -1.49491, 5.25555]]}, "relaxed_by_dft_angstrom": {"symbols": ["Rh", "Rh", "Rh", "Rh", "Rh", "Rh", "Rh", "Rh", "Rh", "Rh", "Rh", "Rh", "Rh", "Rh", "Rh", "Rh", "Rh", "Rh", "Rh", "Rh", "Rh", "Rh", "Rh", "Rh", "Rh", "Rh", "Rh", "Rh", "Rh", "Rh", "Rh", "Rh", "Rh", "Rh", "Rh", "Rh", "Rh", "Rh", "Rh", "Rh", "Rh", "Rh", "Rh", "Rh", "Rh", "Rh", "Rh", "Rh", "Rh", "Rh", "Rh", "Rh", "Rh", "Rh", "Rh", "Rh", "Rh", "Rh", "Rh", "Rh", "Rh", "Rh", "Rh", "Rh", "Rh", "Rh", "Rh", "Rh", "Rh", "Rh", "Rh", "Rh", "Rh", "Rh", "Rh", "Rh", "Rh", "Rh", "Rh", "Rh", "Rh", "Rh", "Rh", "Rh", "Rh", "Rh", "Rh", "Rh", "Rh", "Rh", "Rh", "Rh", "Rh", "Rh", "Rh", "Rh", "Rh", "Rh", "Rh", "Rh", "B"], "cell": [[8.060381, -2.686794, 0.0], [2.686794, 8.060381, 0.0], [0.0, 0.0, 19.503282]], "positions": [[8.141258, 2.678435, 15.790695], [2.710734, 2.678696, 15.809684], [2.748058, 5.333703, 15.784386], [8.100632, -2.681187, 15.556684], [8.128399, 0.025761, 15.807082], [9.476393, 4.02623, 17.606869], [4.09245, 4.009314, 17.614286], [6.772411, 1.346599, 17.610328], [1.384598, 1.33188, 17.619303], [1.406611, 4.02645, 17.650152], [0.060125, -0.009578, 0.020573], [8.107471, -0.018005, 0.022134], [8.123631, 2.677404, 0.006463], [2.760408, 2.663307, 0.022639], [2.759374, 5.375012, 0.018579], [1.391164, 1.333925, 1.92626], [1.407907, 4.022222, 1.904469], [9.472828, 4.019508, 1.92999], [4.101098, 3.9986, 1.922714], [6.778118, 1.344513, 1.936881], [2.715493, 2.666523, 3.754491], [2.751624, 5.326004, 3.747053], [5.425566, 2.700162, 4.002863], [8.134373, 0.023213, 3.752893], [8.142407, 2.680369, 3.769508], [2.936069, 6.262981, 13.514104], [7.738567, -0.779496, 13.525373], [7.20262, 3.024009, 13.532581], [9.392844, 1.387057, 13.761998], [3.490258, 2.454406, 13.501617], [7.498766, 1.13471, 11.709302], [1.572293, 2.209365, 11.705707], [9.112516, 3.266931, 11.700965], [3.18128, 4.345087, 11.703259], [5.341409, 2.7496, 11.664016], [9.360707, 1.407207, 9.805772], [3.437353, 2.471717, 9.794099], [2.926473, 6.224935, 9.789787], [7.758078, -0.728916, 9.796655], [7.222677, 3.010047, 9.809207], [3.166519, 4.344607, 7.902183], [8.01262, -2.616023, 7.928597], [7.493597, 1.138751, 7.88399], [1.559858, 2.224621, 7.903591], [9.090311, 3.267242, 7.920429], [7.708713, -0.763177, 6.053062], [7.214487, 3.021711, 6.048579], [9.387942, 1.38438, 5.803022], [3.482134, 2.464634, 6.086018], [2.86254, 6.247492, 6.05647], [2.763361, -0.009929, 15.795001], [8.08111, 5.371434, 15.809158], [5.430351, -0.036567, 15.785758], [5.413443, 2.694342, 15.556849], [5.441166, 5.400524, 15.811866], [4.099185, 1.338504, 17.612661], [6.777343, -1.363163, 17.613406], [4.084969, 6.722068, 17.616527], [6.761864, 4.017066, 17.619397], [4.091663, -1.345602, 17.654499], [5.442035, 2.672009, 0.016458], [5.422205, 5.353142, 0.021008], [2.737848, 0.005094, 0.022668], [8.138194, 5.350163, 0.016913], [5.448803, 0.007523, 0.021608], [6.791794, 3.995499, 1.894579], [4.106605, -1.351407, 1.880081], [4.11264, 1.341671, 1.926823], [6.786329, -1.363276, 1.935591], [4.077874, 6.720027, 1.905033], [8.099595, 5.360461, 3.737224], [5.449736, -0.031475, 3.768181], [8.091449, -2.680399, 3.990868], [5.45271, 5.374807, 3.691257], [2.774893, -0.011048, 3.732821], [5.618445, 0.888027, 13.514285], [5.04979, 4.593755, 13.528461], [1.832719, 0.335796, 13.531886], [4.017122, -1.300709, 13.763418], [8.867959, 5.142969, 13.50524], [4.812844, 6.511256, 11.7065], [6.943833, 4.901556, 11.710781], [3.737793, 0.578835, 11.699088], [5.864829, -1.030319, 11.700725], [8.029436, -2.627967, 11.666407], [3.988261, -1.288844, 9.787082], [8.811649, 5.159438, 9.796494], [5.612809, 0.840494, 9.798697], [5.066666, 4.647413, 9.790192], [1.861825, 0.323334, 9.787255], [5.856336, -1.02344, 7.888415], [5.343537, 2.7488, 7.931889], [4.811376, 6.515999, 7.892917], [6.950493, 4.888507, 7.891132], [3.738731, 0.596792, 7.897185], [5.054114, 4.54938, 6.041259], [1.800236, 0.437236, 6.027612], [4.101125, -1.2757, 5.786395], [8.856885, 5.135996, 6.076733], [5.614152, 0.913238, 6.063637], [2.080352, -1.502271, 5.294575]]}}], "run_times": ["r²SCAN equation of state in the DFT code (1 atoms): 7 s on 16 vCPUs (AMD EPYC).", "vibrations with the learned potential PET-OMat (108 atoms): 112 s on 16 vCPUs (AMD EPYC).", "search for sites, and vibrations, with the learned potential PET-OMat, 4 runs (88 to 108 atoms): 116 to 248 s each on 16 vCPUs (AMD EPYC).", "r²SCAN relaxation, 10 runs (88 to 109 atoms): 40 to 770 s each on 16 vCPUs (AMD EPYC, Intel Xeon).", "search for the boundary's structure with the learned potential PET-OMat, 3 runs (88 to 100 atoms): 59 to 96 s each on 16 vCPUs (AMD EPYC)."]}